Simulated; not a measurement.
{"series": "Added H atoms in amorphous In–Sn–Zn oxides with Sn:Zn = 1:1", "what_changes": "In's share of the cations, with the O that keeps every cation fully oxidised, and the cells' size and rate of cooling where the members' names differ in them. Size alone can do as much as a cation, since In-rich cells of 60 metal atoms quenched 2 to 3% denser than those of 72. Films of In, Ga and Zn alone, but for In₂O₃ in its smaller cells, were quenched by another version of the learned potential", "about": "These values are gathered from the members' own records, and the series may have further members that aren't given here. A pair of members is compared in the methods that have both. The methods disagree on it if two put it in opposite orders, each by more than any stated margin, and it's otherwise too close to tell if one is within that margin. Signs are counted likewise. A percentage is null where the mean size is within the margin. Agreement between methods doesn't show that they're right.", "quantities": [{"quantity": "the share of sites that aren't at charge +1 with the Fermi level at the conduction edge, before any hop, in %", "methods_and_checks": ["Plane-wave PAW DFT, in periodic amorphous cells of 52 to 72 metal atoms that a learned potential quenched and r²SCAN relaxed. r²SCAN found the structures, and the hybrids are single points there. DD-PBE0 has 1/ε∞ of exact exchange, and HISS is a double range-separated hybrid. \"HSE06, relaxed\" is no single point, but has each structure converged again in HSE06. At each charge DFT relaxed starting structures about the site, and for a full shell that stayed there a learned potential proposed more. The lowest form at the site was taken, which needn't be the lowest in the cell. Where hops were searched, it then settled, step by step, into any lower minimum that it reaches with its electrons kept, either over less than 0.2 eV or, if that minimum is no hop away, by a way no higher than its lowest hop. Values are for the settled form unless they say otherwise. H was searched throughout one sphere, of radius 3.5 Å about an O, so its forms lie at different places. At +1 it's a hydroxyl. At −1 it was searched as H⁻ on metal, and separately as a hydroxyl beside two electrons that metals trap within 4.2 Å of the H, and a level takes the lower of those in each method unless it says otherwise. That second search mostly began by drawing two metals together as the O between them made way, or by making room for a lone pair on any Sn, Sb or Ge. It had no learned potential, hops or settling, so how fast its form arises is unknown, and charge 0 wasn't started from it. A formation energy has the Fermi level at the conduction edge, counts O from ½O₂ and H from ½H₂ at rest, and has Kumagai and Oba's correction for a charge's images. A level (q/q′) is the Fermi level at which those charges tie. Levels are counted from the same method's conduction edge in the perfect cell, with its atoms at rest, so a negative one is in the gap and a positive one in the band. A site that traps nothing in r²SCAN counts as a donor in the hybrids too, in which no search was made. A random sample of defects was repeated, across some tens of amorphous oxides of In or Sn with various other cations. From each method's conduction edge, 136 levels lay on average 0.53 eV higher in r²SCAN than in the RPA with G₀W₀'s edge, and 0.38 higher in HSE06 (20 and 14% of G₀W₀'s gap). DD-PBE0's and HISS's differed from the RPA's by 2 and 4% of it (root mean squares), though their gaps are 19 and 23% wider. None of those was a one-electron level, or that of a hydroxyl's own search. Shallow forms may ionise in a larger cell. Nothing that this method gives for defects in this film has been checked against measurements. Against six measured amorphous oxides with Sn or Mg, HSE06's gaps were on average 31% too narrow, and HISS's and DD-PBE0's 12 and 15% off (root mean squares). What follows is of the same method in oxides of In, Ga and Zn alone. We found no measured thermodynamic level or formation energy of this defect in an amorphous film, so those and their trends with composition are unchecked. r²SCAN and HSE06 make H a shallow donor in crystalline ZnO, In₂O₃ and β-Ga₂O₃, as H or muonium is observed to be, while DD-PBE0 and HISS put its (+1/−1) level 0.3 eV under β-Ga₂O₃'s conduction edge. In dense amorphous InGaZnO₄ each method makes the lowest H⁺ stabler than the lowest H⁻ up to the conduction edge, in all eight cells, and in HSE06 no neutral atom was stable at any of 58 sites, as measured carriers and muons imply. A hydroxyl beside two trapped electrons, which was searched after that check, is stabler than the cell's lowest H⁺ at the edge in one of them in DD-PBE0 and HISS, and in none in r²SCAN or HSE06. With no bar set, H⁻'s filled level there (at the 50 or so sites where it stood out from the valence band) was on average 27% shallower in HSE06 than a measured state that grows with H but may be OH's, and 3 to 6% deeper in HISS and DD-PBE0. Five of hydrogen's harmonic wavenumbers in crystalline ZnO and In₂O₃ were 5.3% from measured ones in r²SCAN (root mean square, with the stretches' anharmonicity taken out), which just misses our bar of 5%. HSE06's gap of amorphous InGaZnO₄ is 21% under measured ones, and DD-PBE0's and HISS's are 8 to 9% over."], "members": [{"member": "Sn:Zn = 1:1, in cells of 155 atoms, cooled at 30 K/ps", "note": "Of 18 sites.", "r²SCAN": 0.0, "HSE06": 0.0, "DD-PBE0": 6.0, "HISS": 11.0}, {"member": "In:Sn:Zn = 1:1:1, in cells of 150 atoms, cooled at 30 K/ps", "note": "Of 18 sites.", "r²SCAN": 0.0, "HSE06": 0.0, "DD-PBE0": 0.0, "HISS": 0.0}, {"member": "In:Sn:Zn = 4:1:1, in cells of 150 atoms, cooled at 30 K/ps", "note": "Of 18 sites.", "r²SCAN": 0.0, "HSE06": 0.0, "DD-PBE0": 0.0, "HISS": 0.0}, {"member": "In₂O₃, in cells of 150 atoms, cooled at 30 K/ps", "note": "Of 18 sites.", "r²SCAN": 0.0, "HSE06": 0.0, "DD-PBE0": 0.0, "HISS": 0.0}], "agreement": {"margin": 16.0, "all methods": {"on_each_member's_sign": {"agree": 0, "disagree": 0, "too_close_to_tell": 4}, "on_each_pair's_order": {"agree": 0, "disagree": 0, "too_close_to_tell": 6}}, "HSE06 against r²SCAN": {"on_each_member's_sign": {"agree": 0, "disagree": 0, "too_close_to_tell": 4}, "on_each_pair's_order": {"agree": 0, "disagree": 0, "too_close_to_tell": 6}, "mean_difference": 0.0, "mean_absolute_difference_as_percent_of_the_mean_size": null, "mean_absolute_difference_in_changes_between_members_as_percent_of_their_mean_size": null}, "DD-PBE0 against r²SCAN": {"on_each_member's_sign": {"agree": 0, "disagree": 0, "too_close_to_tell": 4}, "on_each_pair's_order": {"agree": 0, "disagree": 0, "too_close_to_tell": 6}, "mean_difference": 1.5, "mean_absolute_difference_as_percent_of_the_mean_size": null, "mean_absolute_difference_in_changes_between_members_as_percent_of_their_mean_size": null}, "HISS against r²SCAN": {"on_each_member's_sign": {"agree": 0, "disagree": 0, "too_close_to_tell": 4}, "on_each_pair's_order": {"agree": 0, "disagree": 0, "too_close_to_tell": 6}, "mean_difference": 2.75, "mean_absolute_difference_as_percent_of_the_mean_size": null, "mean_absolute_difference_in_changes_between_members_as_percent_of_their_mean_size": null}}}, {"quantity": "the mean over sites of the level (+1/−1) from the conduction edge, in eV", "methods_and_checks": ["Plane-wave PAW DFT, in periodic amorphous cells of 52 to 72 metal atoms that a learned potential quenched and r²SCAN relaxed. r²SCAN found the structures, and the hybrids are single points there. DD-PBE0 has 1/ε∞ of exact exchange, and HISS is a double range-separated hybrid. \"HSE06, relaxed\" is no single point, but has each structure converged again in HSE06. At each charge DFT relaxed starting structures about the site, and for a full shell that stayed there a learned potential proposed more. The lowest form at the site was taken, which needn't be the lowest in the cell. Where hops were searched, it then settled, step by step, into any lower minimum that it reaches with its electrons kept, either over less than 0.2 eV or, if that minimum is no hop away, by a way no higher than its lowest hop. Values are for the settled form unless they say otherwise. H was searched throughout one sphere, of radius 3.5 Å about an O, so its forms lie at different places. At +1 it's a hydroxyl. At −1 it was searched as H⁻ on metal, and separately as a hydroxyl beside two electrons that metals trap within 4.2 Å of the H, and a level takes the lower of those in each method unless it says otherwise. That second search mostly began by drawing two metals together as the O between them made way, or by making room for a lone pair on any Sn, Sb or Ge. It had no learned potential, hops or settling, so how fast its form arises is unknown, and charge 0 wasn't started from it. A formation energy has the Fermi level at the conduction edge, counts O from ½O₂ and H from ½H₂ at rest, and has Kumagai and Oba's correction for a charge's images. A level (q/q′) is the Fermi level at which those charges tie. Levels are counted from the same method's conduction edge in the perfect cell, with its atoms at rest, so a negative one is in the gap and a positive one in the band. A site that has no such form, as one that traps nothing, has no value. Two sites of a cell that give the same values, as where they lead to one form, count once. The methods share their sites, so they can agree on a difference that is only the sites' scatter, and the margin is only about one standard error of a difference. A random sample of defects was repeated, across some tens of amorphous oxides of In or Sn with various other cations. From each method's conduction edge, 136 levels lay on average 0.53 eV higher in r²SCAN than in the RPA with G₀W₀'s edge, and 0.38 higher in HSE06 (20 and 14% of G₀W₀'s gap). DD-PBE0's and HISS's differed from the RPA's by 2 and 4% of it (root mean squares), though their gaps are 19 and 23% wider. None of those was a one-electron level, or that of a hydroxyl's own search. Shallow forms may ionise in a larger cell. Nothing that this method gives for defects in this film has been checked against measurements. Against six measured amorphous oxides with Sn or Mg, HSE06's gaps were on average 31% too narrow, and HISS's and DD-PBE0's 12 and 15% off (root mean squares). What follows is of the same method in oxides of In, Ga and Zn alone. We found no measured thermodynamic level or formation energy of this defect in an amorphous film, so those and their trends with composition are unchecked. r²SCAN and HSE06 make H a shallow donor in crystalline ZnO, In₂O₃ and β-Ga₂O₃, as H or muonium is observed to be, while DD-PBE0 and HISS put its (+1/−1) level 0.3 eV under β-Ga₂O₃'s conduction edge. In dense amorphous InGaZnO₄ each method makes the lowest H⁺ stabler than the lowest H⁻ up to the conduction edge, in all eight cells, and in HSE06 no neutral atom was stable at any of 58 sites, as measured carriers and muons imply. A hydroxyl beside two trapped electrons, which was searched after that check, is stabler than the cell's lowest H⁺ at the edge in one of them in DD-PBE0 and HISS, and in none in r²SCAN or HSE06. With no bar set, H⁻'s filled level there (at the 50 or so sites where it stood out from the valence band) was on average 27% shallower in HSE06 than a measured state that grows with H but may be OH's, and 3 to 6% deeper in HISS and DD-PBE0. Five of hydrogen's harmonic wavenumbers in crystalline ZnO and In₂O₃ were 5.3% from measured ones in r²SCAN (root mean square, with the stretches' anharmonicity taken out), which just misses our bar of 5%. HSE06's gap of amorphous InGaZnO₄ is 21% under measured ones, and DD-PBE0's and HISS's are 8 to 9% over."], "members": [{"member": "Sn:Zn = 1:1, in cells of 155 atoms, cooled at 30 K/ps", "note": "Over 16 of 18 sites, with a standard error of about 0.06. At 7 of those 16 sites it rests on a form that is shallow in r²SCAN, with a filled level over the conduction edge or within 0.3 eV of it, and half or more of such forms ionised in a larger cell of an In–Ga–Zn oxide.", "r²SCAN": 0.83, "HSE06": 0.66, "DD-PBE0": 0.31, "HISS": 0.35, "HSE06, relaxed": 0.61}, {"member": "In:Sn:Zn = 1:1:1, in cells of 150 atoms, cooled at 30 K/ps", "note": "Over 16 of 18 sites, with a standard error of about 0.05. At 6 of those 16 sites it rests on a form that is shallow in r²SCAN, with a filled level over the conduction edge or within 0.3 eV of it, and half or more of such forms ionised in a larger cell of an In–Ga–Zn oxide.", "r²SCAN": 1.07, "HSE06": 0.89, "DD-PBE0": 0.57, "HISS": 0.51, "HSE06, relaxed": 0.85}, {"member": "In:Sn:Zn = 4:1:1, in cells of 150 atoms, cooled at 30 K/ps", "note": "Over 18 of 18 sites, with a standard error of about 0.06. At 13 of those 18 sites it rests on a form that is shallow in r²SCAN, with a filled level over the conduction edge or within 0.3 eV of it, and half or more of such forms ionised in a larger cell of an In–Ga–Zn oxide.", "r²SCAN": 1.17, "HSE06": 1.06, "DD-PBE0": 0.77, "HISS": 0.76, "HSE06, relaxed": 1.01}, {"member": "In₂O₃, in cells of 150 atoms, cooled at 30 K/ps", "note": "Over 15 of 18 sites, with a standard error of about 0.08. At 11 of those 15 sites it rests on a form that is shallow in r²SCAN, with a filled level over the conduction edge or within 0.3 eV of it, and half or more of such forms ionised in a larger cell of an In–Ga–Zn oxide.", "r²SCAN": 1.42, "HSE06": 1.31, "DD-PBE0": 1.05, "HISS": 1.02, "HSE06, relaxed": 1.27}], "agreement": {"margin": 0.11, "all methods": {"on_each_member's_sign": {"agree": 4, "disagree": 0}, "on_each_pair's_order": {"agree": 5, "disagree": 0, "too_close_to_tell": 1}}, "HSE06 against r²SCAN": {"on_each_member's_sign": {"agree": 4, "disagree": 0}, "on_each_pair's_order": {"agree": 5, "disagree": 0, "too_close_to_tell": 1}, "mean_difference": -0.142, "mean_absolute_difference_as_percent_of_the_mean_size": 12.7, "mean_absolute_difference_in_changes_between_members_as_percent_of_their_mean_size": 14.4}, "DD-PBE0 against r²SCAN": {"on_each_member's_sign": {"agree": 4, "disagree": 0}, "on_each_pair's_order": {"agree": 5, "disagree": 0, "too_close_to_tell": 1}, "mean_difference": -0.448, "mean_absolute_difference_as_percent_of_the_mean_size": 39.9, "mean_absolute_difference_in_changes_between_members_as_percent_of_their_mean_size": 29.4}, "HISS against r²SCAN": {"on_each_member's_sign": {"agree": 4, "disagree": 0}, "on_each_pair's_order": {"agree": 5, "disagree": 0, "too_close_to_tell": 1}, "mean_difference": -0.462, "mean_absolute_difference_as_percent_of_the_mean_size": 41.2, "mean_absolute_difference_in_changes_between_members_as_percent_of_their_mean_size": 29.4}, "HSE06, relaxed against r²SCAN": {"on_each_member's_sign": {"agree": 4, "disagree": 0}, "on_each_pair's_order": {"agree": 5, "disagree": 0, "too_close_to_tell": 1}, "mean_difference": -0.187, "mean_absolute_difference_as_percent_of_the_mean_size": 16.7, "mean_absolute_difference_in_changes_between_members_as_percent_of_their_mean_size": 14.4}}}, {"quantity": "the mean over sites of the level (+1/−1) from the conduction edge once each charge has made the most downhill of its lowest few hops, if any, in eV", "methods_and_checks": ["Plane-wave PAW DFT, in periodic amorphous cells of 52 to 72 metal atoms that a learned potential quenched and r²SCAN relaxed. r²SCAN found the structures, and the hybrids are single points there. DD-PBE0 has 1/ε∞ of exact exchange, and HISS is a double range-separated hybrid. \"HSE06, relaxed\" is no single point, but has each structure converged again in HSE06. At each charge DFT relaxed starting structures about the site, and for a full shell that stayed there a learned potential proposed more. The lowest form at the site was taken, which needn't be the lowest in the cell. Where hops were searched, it then settled, step by step, into any lower minimum that it reaches with its electrons kept, either over less than 0.2 eV or, if that minimum is no hop away, by a way no higher than its lowest hop. Values are for the settled form unless they say otherwise. H was searched throughout one sphere, of radius 3.5 Å about an O, so its forms lie at different places. At +1 it's a hydroxyl. At −1 it was searched as H⁻ on metal, and separately as a hydroxyl beside two electrons that metals trap within 4.2 Å of the H, and a level takes the lower of those in each method unless it says otherwise. That second search mostly began by drawing two metals together as the O between them made way, or by making room for a lone pair on any Sn, Sb or Ge. It had no learned potential, hops or settling, so how fast its form arises is unknown, and charge 0 wasn't started from it. A formation energy has the Fermi level at the conduction edge, counts O from ½O₂ and H from ½H₂ at rest, and has Kumagai and Oba's correction for a charge's images. A level (q/q′) is the Fermi level at which those charges tie. Levels are counted from the same method's conduction edge in the perfect cell, with its atoms at rest, so a negative one is in the gap and a positive one in the band. A site that has no such form, as one that traps nothing, has no value. Two sites of a cell that give the same values, as where they lead to one form, count once. The methods share their sites, so they can agree on a difference that is only the sites' scatter, and the margin is only about one standard error of a difference. A random sample of defects was repeated, across some tens of amorphous oxides of In or Sn with various other cations. From each method's conduction edge, 136 levels lay on average 0.53 eV higher in r²SCAN than in the RPA with G₀W₀'s edge, and 0.38 higher in HSE06 (20 and 14% of G₀W₀'s gap). DD-PBE0's and HISS's differed from the RPA's by 2 and 4% of it (root mean squares), though their gaps are 19 and 23% wider. None of those was a one-electron level, or that of a hydroxyl's own search. Shallow forms may ionise in a larger cell. Nothing that this method gives for defects in this film has been checked against measurements. Against six measured amorphous oxides with Sn or Mg, HSE06's gaps were on average 31% too narrow, and HISS's and DD-PBE0's 12 and 15% off (root mean squares). What follows is of the same method in oxides of In, Ga and Zn alone. We found no measured thermodynamic level or formation energy of this defect in an amorphous film, so those and their trends with composition are unchecked. r²SCAN and HSE06 make H a shallow donor in crystalline ZnO, In₂O₃ and β-Ga₂O₃, as H or muonium is observed to be, while DD-PBE0 and HISS put its (+1/−1) level 0.3 eV under β-Ga₂O₃'s conduction edge. In dense amorphous InGaZnO₄ each method makes the lowest H⁺ stabler than the lowest H⁻ up to the conduction edge, in all eight cells, and in HSE06 no neutral atom was stable at any of 58 sites, as measured carriers and muons imply. A hydroxyl beside two trapped electrons, which was searched after that check, is stabler than the cell's lowest H⁺ at the edge in one of them in DD-PBE0 and HISS, and in none in r²SCAN or HSE06. With no bar set, H⁻'s filled level there (at the 50 or so sites where it stood out from the valence band) was on average 27% shallower in HSE06 than a measured state that grows with H but may be OH's, and 3 to 6% deeper in HISS and DD-PBE0. Five of hydrogen's harmonic wavenumbers in crystalline ZnO and In₂O₃ were 5.3% from measured ones in r²SCAN (root mean square, with the stretches' anharmonicity taken out), which just misses our bar of 5%. HSE06's gap of amorphous InGaZnO₄ is 21% under measured ones, and DD-PBE0's and HISS's are 8 to 9% over."], "members": [{"member": "Sn:Zn = 1:1, in cells of 155 atoms, cooled at 30 K/ps", "note": "Over 16 of 18 sites, with a standard error of about 0.06. At 7 of those 16 sites it rests on a form that is shallow in r²SCAN, with a filled level over the conduction edge or within 0.3 eV of it, and half or more of such forms ionised in a larger cell of an In–Ga–Zn oxide.", "r²SCAN": 0.83, "HSE06": 0.66, "DD-PBE0": 0.31, "HISS": 0.35, "HSE06, relaxed": 0.6}, {"member": "In:Sn:Zn = 1:1:1, in cells of 150 atoms, cooled at 30 K/ps", "note": "Over 16 of 18 sites, with a standard error of about 0.06. At 6 of those 16 sites it rests on a form that is shallow in r²SCAN, with a filled level over the conduction edge or within 0.3 eV of it, and half or more of such forms ionised in a larger cell of an In–Ga–Zn oxide.", "r²SCAN": 1.1, "HSE06": 0.92, "DD-PBE0": 0.59, "HISS": 0.54, "HSE06, relaxed": 0.87}, {"member": "In:Sn:Zn = 4:1:1, in cells of 150 atoms, cooled at 30 K/ps", "note": "Over 18 of 18 sites, with a standard error of about 0.06. At 13 of those 18 sites it rests on a form that is shallow in r²SCAN, with a filled level over the conduction edge or within 0.3 eV of it, and half or more of such forms ionised in a larger cell of an In–Ga–Zn oxide.", "r²SCAN": 1.2, "HSE06": 1.08, "DD-PBE0": 0.79, "HISS": 0.78, "HSE06, relaxed": 1.03}, {"member": "In₂O₃, in cells of 150 atoms, cooled at 30 K/ps", "note": "Over 15 of 18 sites, with a standard error of about 0.08. At 11 of those 15 sites it rests on a form that is shallow in r²SCAN, with a filled level over the conduction edge or within 0.3 eV of it, and half or more of such forms ionised in a larger cell of an In–Ga–Zn oxide.", "r²SCAN": 1.46, "HSE06": 1.35, "DD-PBE0": 1.09, "HISS": 1.05, "HSE06, relaxed": 1.3}], "agreement": {"margin": 0.11, "all methods": {"on_each_member's_sign": {"agree": 4, "disagree": 0}, "on_each_pair's_order": {"agree": 5, "disagree": 0, "too_close_to_tell": 1}}, "HSE06 against r²SCAN": {"on_each_member's_sign": {"agree": 4, "disagree": 0}, "on_each_pair's_order": {"agree": 5, "disagree": 0, "too_close_to_tell": 1}, "mean_difference": -0.145, "mean_absolute_difference_as_percent_of_the_mean_size": 12.6, "mean_absolute_difference_in_changes_between_members_as_percent_of_their_mean_size": 13.1}, "DD-PBE0 against r²SCAN": {"on_each_member's_sign": {"agree": 4, "disagree": 0}, "on_each_pair's_order": {"agree": 5, "disagree": 0, "too_close_to_tell": 1}, "mean_difference": -0.453, "mean_absolute_difference_as_percent_of_the_mean_size": 39.4, "mean_absolute_difference_in_changes_between_members_as_percent_of_their_mean_size": 27.6}, "HISS against r²SCAN": {"on_each_member's_sign": {"agree": 4, "disagree": 0}, "on_each_pair's_order": {"agree": 5, "disagree": 0, "too_close_to_tell": 1}, "mean_difference": -0.467, "mean_absolute_difference_as_percent_of_the_mean_size": 40.7, "mean_absolute_difference_in_changes_between_members_as_percent_of_their_mean_size": 25.6}, "HSE06, relaxed against r²SCAN": {"on_each_member's_sign": {"agree": 4, "disagree": 0}, "on_each_pair's_order": {"agree": 5, "disagree": 0, "too_close_to_tell": 1}, "mean_difference": -0.197, "mean_absolute_difference_as_percent_of_the_mean_size": 17.2, "mean_absolute_difference_in_changes_between_members_as_percent_of_their_mean_size": 13.6}}}, {"quantity": "the mean over sites of the formation energy at charge +1, in eV", "methods_and_checks": ["Plane-wave PAW DFT, in periodic amorphous cells of 52 to 72 metal atoms that a learned potential quenched and r²SCAN relaxed. r²SCAN found the structures, and the hybrids are single points there. DD-PBE0 has 1/ε∞ of exact exchange, and HISS is a double range-separated hybrid. \"HSE06, relaxed\" is no single point, but has each structure converged again in HSE06. At each charge DFT relaxed starting structures about the site, and for a full shell that stayed there a learned potential proposed more. The lowest form at the site was taken, which needn't be the lowest in the cell. Where hops were searched, it then settled, step by step, into any lower minimum that it reaches with its electrons kept, either over less than 0.2 eV or, if that minimum is no hop away, by a way no higher than its lowest hop. Values are for the settled form unless they say otherwise. H was searched throughout one sphere, of radius 3.5 Å about an O, so its forms lie at different places. At +1 it's a hydroxyl. At −1 it was searched as H⁻ on metal, and separately as a hydroxyl beside two electrons that metals trap within 4.2 Å of the H, and a level takes the lower of those in each method unless it says otherwise. That second search mostly began by drawing two metals together as the O between them made way, or by making room for a lone pair on any Sn, Sb or Ge. It had no learned potential, hops or settling, so how fast its form arises is unknown, and charge 0 wasn't started from it. A formation energy has the Fermi level at the conduction edge, counts O from ½O₂ and H from ½H₂ at rest, and has Kumagai and Oba's correction for a charge's images. A level (q/q′) is the Fermi level at which those charges tie. Levels are counted from the same method's conduction edge in the perfect cell, with its atoms at rest, so a negative one is in the gap and a positive one in the band. A site that has no such form, as one that traps nothing, has no value. Two sites of a cell that give the same values, as where they lead to one form, count once. The methods share their sites, so they can agree on a difference that is only the sites' scatter, and the margin is only about one standard error of a difference. A random sample of defects was repeated, across some tens of amorphous oxides of In or Sn with various other cations. From each method's conduction edge, 136 levels lay on average 0.53 eV higher in r²SCAN than in the RPA with G₀W₀'s edge, and 0.38 higher in HSE06 (20 and 14% of G₀W₀'s gap). DD-PBE0's and HISS's differed from the RPA's by 2 and 4% of it (root mean squares), though their gaps are 19 and 23% wider. None of those was a one-electron level, or that of a hydroxyl's own search. Shallow forms may ionise in a larger cell. Nothing that this method gives for defects in this film has been checked against measurements. Against six measured amorphous oxides with Sn or Mg, HSE06's gaps were on average 31% too narrow, and HISS's and DD-PBE0's 12 and 15% off (root mean squares). What follows is of the same method in oxides of In, Ga and Zn alone. We found no measured thermodynamic level or formation energy of this defect in an amorphous film, so those and their trends with composition are unchecked. r²SCAN and HSE06 make H a shallow donor in crystalline ZnO, In₂O₃ and β-Ga₂O₃, as H or muonium is observed to be, while DD-PBE0 and HISS put its (+1/−1) level 0.3 eV under β-Ga₂O₃'s conduction edge. In dense amorphous InGaZnO₄ each method makes the lowest H⁺ stabler than the lowest H⁻ up to the conduction edge, in all eight cells, and in HSE06 no neutral atom was stable at any of 58 sites, as measured carriers and muons imply. A hydroxyl beside two trapped electrons, which was searched after that check, is stabler than the cell's lowest H⁺ at the edge in one of them in DD-PBE0 and HISS, and in none in r²SCAN or HSE06. With no bar set, H⁻'s filled level there (at the 50 or so sites where it stood out from the valence band) was on average 27% shallower in HSE06 than a measured state that grows with H but may be OH's, and 3 to 6% deeper in HISS and DD-PBE0. Five of hydrogen's harmonic wavenumbers in crystalline ZnO and In₂O₃ were 5.3% from measured ones in r²SCAN (root mean square, with the stretches' anharmonicity taken out), which just misses our bar of 5%. HSE06's gap of amorphous InGaZnO₄ is 21% under measured ones, and DD-PBE0's and HISS's are 8 to 9% over."], "members": [{"member": "Sn:Zn = 1:1, in cells of 155 atoms, cooled at 30 K/ps", "note": "Over 17 of 18 sites, with a standard error of about 0.04.", "r²SCAN": -1.06, "HSE06": -0.91, "DD-PBE0": -0.56, "HISS": -0.57, "HSE06, relaxed": -0.85}, {"member": "In:Sn:Zn = 1:1:1, in cells of 150 atoms, cooled at 30 K/ps", "note": "Over 18 of 18 sites, with a standard error of about 0.04.", "r²SCAN": -1.22, "HSE06": -1.08, "DD-PBE0": -0.76, "HISS": -0.72, "HSE06, relaxed": -1.03}, {"member": "In:Sn:Zn = 4:1:1, in cells of 150 atoms, cooled at 30 K/ps", "note": "Over 18 of 18 sites, with a standard error of about 0.07.", "r²SCAN": -1.29, "HSE06": -1.19, "DD-PBE0": -0.9, "HISS": -0.87, "HSE06, relaxed": -1.14}, {"member": "In₂O₃, in cells of 150 atoms, cooled at 30 K/ps", "note": "Over 17 of 18 sites, with a standard error of about 0.06.", "r²SCAN": -1.44, "HSE06": -1.35, "DD-PBE0": -1.09, "HISS": -1.0, "HSE06, relaxed": -1.32}], "agreement": {"margin": 0.1, "all methods": {"on_each_member's_sign": {"agree": 4, "disagree": 0}, "on_each_pair's_order": {"agree": 5, "disagree": 0, "too_close_to_tell": 1}}, "HSE06 against r²SCAN": {"on_each_member's_sign": {"agree": 4, "disagree": 0}, "on_each_pair's_order": {"agree": 5, "disagree": 0, "too_close_to_tell": 1}, "mean_difference": 0.12, "mean_absolute_difference_as_percent_of_the_mean_size": 9.6, "mean_absolute_difference_in_changes_between_members_as_percent_of_their_mean_size": 18.2}, "DD-PBE0 against r²SCAN": {"on_each_member's_sign": {"agree": 4, "disagree": 0}, "on_each_pair's_order": {"agree": 5, "disagree": 0, "too_close_to_tell": 1}, "mean_difference": 0.425, "mean_absolute_difference_as_percent_of_the_mean_size": 33.9, "mean_absolute_difference_in_changes_between_members_as_percent_of_their_mean_size": 43.0}, "HISS against r²SCAN": {"on_each_member's_sign": {"agree": 4, "disagree": 0}, "on_each_pair's_order": {"agree": 5, "disagree": 0, "too_close_to_tell": 1}, "mean_difference": 0.463, "mean_absolute_difference_as_percent_of_the_mean_size": 36.9, "mean_absolute_difference_in_changes_between_members_as_percent_of_their_mean_size": 24.0}, "HSE06, relaxed against r²SCAN": {"on_each_member's_sign": {"agree": 4, "disagree": 0}, "on_each_pair's_order": {"agree": 5, "disagree": 0, "too_close_to_tell": 1}, "mean_difference": 0.168, "mean_absolute_difference_as_percent_of_the_mean_size": 13.4, "mean_absolute_difference_in_changes_between_members_as_percent_of_their_mean_size": 25.6}}}, {"quantity": "the mean over sites of the formation energy at charge −1, in eV", "methods_and_checks": ["Plane-wave PAW DFT, in periodic amorphous cells of 52 to 72 metal atoms that a learned potential quenched and r²SCAN relaxed. r²SCAN found the structures, and the hybrids are single points there. DD-PBE0 has 1/ε∞ of exact exchange, and HISS is a double range-separated hybrid. \"HSE06, relaxed\" is no single point, but has each structure converged again in HSE06. At each charge DFT relaxed starting structures about the site, and for a full shell that stayed there a learned potential proposed more. The lowest form at the site was taken, which needn't be the lowest in the cell. Where hops were searched, it then settled, step by step, into any lower minimum that it reaches with its electrons kept, either over less than 0.2 eV or, if that minimum is no hop away, by a way no higher than its lowest hop. Values are for the settled form unless they say otherwise. H was searched throughout one sphere, of radius 3.5 Å about an O, so its forms lie at different places. At +1 it's a hydroxyl. At −1 it was searched as H⁻ on metal, and separately as a hydroxyl beside two electrons that metals trap within 4.2 Å of the H, and a level takes the lower of those in each method unless it says otherwise. That second search mostly began by drawing two metals together as the O between them made way, or by making room for a lone pair on any Sn, Sb or Ge. It had no learned potential, hops or settling, so how fast its form arises is unknown, and charge 0 wasn't started from it. A formation energy has the Fermi level at the conduction edge, counts O from ½O₂ and H from ½H₂ at rest, and has Kumagai and Oba's correction for a charge's images. A level (q/q′) is the Fermi level at which those charges tie. Levels are counted from the same method's conduction edge in the perfect cell, with its atoms at rest, so a negative one is in the gap and a positive one in the band. A site that has no such form, as one that traps nothing, has no value. Two sites of a cell that give the same values, as where they lead to one form, count once. The methods share their sites, so they can agree on a difference that is only the sites' scatter, and the margin is only about one standard error of a difference. A random sample of defects was repeated, across some tens of amorphous oxides of In or Sn with various other cations. From each method's conduction edge, 136 levels lay on average 0.53 eV higher in r²SCAN than in the RPA with G₀W₀'s edge, and 0.38 higher in HSE06 (20 and 14% of G₀W₀'s gap). DD-PBE0's and HISS's differed from the RPA's by 2 and 4% of it (root mean squares), though their gaps are 19 and 23% wider. None of those was a one-electron level, or that of a hydroxyl's own search. Shallow forms may ionise in a larger cell. Nothing that this method gives for defects in this film has been checked against measurements. Against six measured amorphous oxides with Sn or Mg, HSE06's gaps were on average 31% too narrow, and HISS's and DD-PBE0's 12 and 15% off (root mean squares). What follows is of the same method in oxides of In, Ga and Zn alone. We found no measured thermodynamic level or formation energy of this defect in an amorphous film, so those and their trends with composition are unchecked. r²SCAN and HSE06 make H a shallow donor in crystalline ZnO, In₂O₃ and β-Ga₂O₃, as H or muonium is observed to be, while DD-PBE0 and HISS put its (+1/−1) level 0.3 eV under β-Ga₂O₃'s conduction edge. In dense amorphous InGaZnO₄ each method makes the lowest H⁺ stabler than the lowest H⁻ up to the conduction edge, in all eight cells, and in HSE06 no neutral atom was stable at any of 58 sites, as measured carriers and muons imply. A hydroxyl beside two trapped electrons, which was searched after that check, is stabler than the cell's lowest H⁺ at the edge in one of them in DD-PBE0 and HISS, and in none in r²SCAN or HSE06. With no bar set, H⁻'s filled level there (at the 50 or so sites where it stood out from the valence band) was on average 27% shallower in HSE06 than a measured state that grows with H but may be OH's, and 3 to 6% deeper in HISS and DD-PBE0. Five of hydrogen's harmonic wavenumbers in crystalline ZnO and In₂O₃ were 5.3% from measured ones in r²SCAN (root mean square, with the stretches' anharmonicity taken out), which just misses our bar of 5%. HSE06's gap of amorphous InGaZnO₄ is 21% under measured ones, and DD-PBE0's and HISS's are 8 to 9% over."], "members": [{"member": "Sn:Zn = 1:1, in cells of 155 atoms, cooled at 30 K/ps", "note": "Over 16 of 18 sites, with a standard error of about 0.11. At 6 of those 16 sites it rests on a form that is shallow in r²SCAN, with a filled level over the conduction edge or within 0.3 eV of it, and half or more of such forms ionised in a larger cell of an In–Ga–Zn oxide.", "r²SCAN": 0.56, "HSE06": 0.36, "DD-PBE0": 0.01, "HISS": 0.07, "HSE06, relaxed": 0.31}, {"member": "In:Sn:Zn = 1:1:1, in cells of 150 atoms, cooled at 30 K/ps", "note": "Over 16 of 18 sites, with a standard error of about 0.12. At 6 of those 16 sites it rests on a form that is shallow in r²SCAN, with a filled level over the conduction edge or within 0.3 eV of it, and half or more of such forms ionised in a larger cell of an In–Ga–Zn oxide.", "r²SCAN": 0.93, "HSE06": 0.72, "DD-PBE0": 0.39, "HISS": 0.33, "HSE06, relaxed": 0.68}, {"member": "In:Sn:Zn = 4:1:1, in cells of 150 atoms, cooled at 30 K/ps", "note": "Over 18 of 18 sites, with a standard error of about 0.13. At 13 of those 18 sites it rests on a form that is shallow in r²SCAN, with a filled level over the conduction edge or within 0.3 eV of it, and half or more of such forms ionised in a larger cell of an In–Ga–Zn oxide.", "r²SCAN": 1.06, "HSE06": 0.93, "DD-PBE0": 0.64, "HISS": 0.66, "HSE06, relaxed": 0.88}, {"member": "In₂O₃, in cells of 150 atoms, cooled at 30 K/ps", "note": "Over 16 of 18 sites, with a standard error of about 0.17. At 11 of those 16 sites it rests on a form that is shallow in r²SCAN, with a filled level over the conduction edge or within 0.3 eV of it, and half or more of such forms ionised in a larger cell of an In–Ga–Zn oxide.", "r²SCAN": 1.44, "HSE06": 1.3, "DD-PBE0": 1.04, "HISS": 1.04, "HSE06, relaxed": 1.24}], "agreement": {"margin": 0.25, "all methods": {"on_each_member's_sign": {"agree": 3, "disagree": 0, "too_close_to_tell": 1}, "on_each_pair's_order": {"agree": 5, "disagree": 0, "too_close_to_tell": 1}}, "HSE06 against r²SCAN": {"on_each_member's_sign": {"agree": 4, "disagree": 0}, "on_each_pair's_order": {"agree": 5, "disagree": 0, "too_close_to_tell": 1}, "mean_difference": -0.17, "mean_absolute_difference_as_percent_of_the_mean_size": 17.0, "mean_absolute_difference_in_changes_between_members_as_percent_of_their_mean_size": 10.8}, "DD-PBE0 against r²SCAN": {"on_each_member's_sign": {"agree": 3, "disagree": 0, "too_close_to_tell": 1}, "on_each_pair's_order": {"agree": 5, "disagree": 0, "too_close_to_tell": 1}, "mean_difference": -0.478, "mean_absolute_difference_as_percent_of_the_mean_size": 47.9, "mean_absolute_difference_in_changes_between_members_as_percent_of_their_mean_size": 20.6}, "HISS against r²SCAN": {"on_each_member's_sign": {"agree": 3, "disagree": 0, "too_close_to_tell": 1}, "on_each_pair's_order": {"agree": 5, "disagree": 0, "too_close_to_tell": 1}, "mean_difference": -0.473, "mean_absolute_difference_as_percent_of_the_mean_size": 47.4, "mean_absolute_difference_in_changes_between_members_as_percent_of_their_mean_size": 24.9}, "HSE06, relaxed against r²SCAN": {"on_each_member's_sign": {"agree": 4, "disagree": 0}, "on_each_pair's_order": {"agree": 5, "disagree": 0, "too_close_to_tell": 1}, "mean_difference": -0.22, "mean_absolute_difference_as_percent_of_the_mean_size": 22.1, "mean_absolute_difference_in_changes_between_members_as_percent_of_their_mean_size": 9.4}}}, {"quantity": "the mean over sites of the highest filled Kohn–Sham level with over 8% on H, where that is near or over the valence edge, at charge −1, from the conduction edge, in eV", "methods_and_checks": ["Plane-wave PAW DFT, in periodic amorphous cells of 52 to 72 metal atoms that a learned potential quenched and r²SCAN relaxed. r²SCAN found the structures, and the hybrids are single points there. DD-PBE0 has 1/ε∞ of exact exchange, and HISS is a double range-separated hybrid. \"HSE06, relaxed\" is no single point, but has each structure converged again in HSE06. At each charge DFT relaxed starting structures about the site, and for a full shell that stayed there a learned potential proposed more. The lowest form at the site was taken, which needn't be the lowest in the cell. Where hops were searched, it then settled, step by step, into any lower minimum that it reaches with its electrons kept, either over less than 0.2 eV or, if that minimum is no hop away, by a way no higher than its lowest hop. Values are for the settled form unless they say otherwise. H was searched throughout one sphere, of radius 3.5 Å about an O, so its forms lie at different places. At +1 it's a hydroxyl. At −1 it was searched as H⁻ on metal, and separately as a hydroxyl beside two electrons that metals trap within 4.2 Å of the H, and a level takes the lower of those in each method unless it says otherwise. That second search mostly began by drawing two metals together as the O between them made way, or by making room for a lone pair on any Sn, Sb or Ge. It had no learned potential, hops or settling, so how fast its form arises is unknown, and charge 0 wasn't started from it. A formation energy has the Fermi level at the conduction edge, counts O from ½O₂ and H from ½H₂ at rest, and has Kumagai and Oba's correction for a charge's images. A level (q/q′) is the Fermi level at which those charges tie. Levels are counted from the same method's conduction edge in the perfect cell, with its atoms at rest, so a negative one is in the gap and a positive one in the band. A site that has no such form, as one that traps nothing, has no value. Two sites of a cell that give the same values, as where they lead to one form, count once. The methods share their sites, so they can agree on a difference that is only the sites' scatter, and the margin is only about one standard error of a difference. A random sample of defects was repeated, across some tens of amorphous oxides of In or Sn with various other cations. From each method's conduction edge, 136 levels lay on average 0.53 eV higher in r²SCAN than in the RPA with G₀W₀'s edge, and 0.38 higher in HSE06 (20 and 14% of G₀W₀'s gap). DD-PBE0's and HISS's differed from the RPA's by 2 and 4% of it (root mean squares), though their gaps are 19 and 23% wider. None of those was a one-electron level, or that of a hydroxyl's own search. Shallow forms may ionise in a larger cell. Nothing that this method gives for defects in this film has been checked against measurements. Against six measured amorphous oxides with Sn or Mg, HSE06's gaps were on average 31% too narrow, and HISS's and DD-PBE0's 12 and 15% off (root mean squares). What follows is of the same method in oxides of In, Ga and Zn alone. We found no measured thermodynamic level or formation energy of this defect in an amorphous film, so those and their trends with composition are unchecked. r²SCAN and HSE06 make H a shallow donor in crystalline ZnO, In₂O₃ and β-Ga₂O₃, as H or muonium is observed to be, while DD-PBE0 and HISS put its (+1/−1) level 0.3 eV under β-Ga₂O₃'s conduction edge. In dense amorphous InGaZnO₄ each method makes the lowest H⁺ stabler than the lowest H⁻ up to the conduction edge, in all eight cells, and in HSE06 no neutral atom was stable at any of 58 sites, as measured carriers and muons imply. A hydroxyl beside two trapped electrons, which was searched after that check, is stabler than the cell's lowest H⁺ at the edge in one of them in DD-PBE0 and HISS, and in none in r²SCAN or HSE06. With no bar set, H⁻'s filled level there (at the 50 or so sites where it stood out from the valence band) was on average 27% shallower in HSE06 than a measured state that grows with H but may be OH's, and 3 to 6% deeper in HISS and DD-PBE0. Five of hydrogen's harmonic wavenumbers in crystalline ZnO and In₂O₃ were 5.3% from measured ones in r²SCAN (root mean square, with the stretches' anharmonicity taken out), which just misses our bar of 5%. HSE06's gap of amorphous InGaZnO₄ is 21% under measured ones, and DD-PBE0's and HISS's are 8 to 9% over."], "members": [{"member": "Sn:Zn = 1:1, in cells of 155 atoms, cooled at 30 K/ps", "note": "Over 14 of 18 sites, with a standard error of about 0.05. It leaves out any site whose level is buried in the valence band in one of these methods, and so may be too shallow.", "HSE06": -1.83, "DD-PBE0": -2.64, "HISS": -2.67, "HSE06, relaxed": -1.91}, {"member": "In:Sn:Zn = 1:1:1, in cells of 150 atoms, cooled at 30 K/ps", "note": "Over 10 of 18 sites, with a standard error of about 0.06. It leaves out any site whose level is buried in the valence band in one of these methods, and so may be too shallow.", "r²SCAN": -0.78, "HSE06": -1.65, "DD-PBE0": -2.39, "HISS": -2.48, "HSE06, relaxed": -1.73}, {"member": "In:Sn:Zn = 4:1:1, in cells of 150 atoms, cooled at 30 K/ps", "note": "Over 12 of 18 sites, with a standard error of about 0.04. It leaves out any site whose level is buried in the valence band in one of these methods, and so may be too shallow.", "r²SCAN": -0.63, "HSE06": -1.42, "DD-PBE0": -2.09, "HISS": -2.2, "HSE06, relaxed": -1.5}, {"member": "In₂O₃, in cells of 150 atoms, cooled at 30 K/ps", "note": "Over 16 of 18 sites, with a standard error of about 0.05. It leaves out any site whose level is buried in the valence band in one of these methods, and so may be too shallow.", "HSE06": -1.42, "DD-PBE0": -2.0, "HISS": -2.21, "HSE06, relaxed": -1.49}], "agreement": {"margin": 0.08, "all methods": {"on_each_member's_sign": {"agree": 4, "disagree": 0}, "on_each_pair's_order": {"agree": 5, "disagree": 0, "too_close_to_tell": 1}}, "DD-PBE0 against HSE06": {"on_each_member's_sign": {"agree": 4, "disagree": 0}, "on_each_pair's_order": {"agree": 5, "disagree": 0, "too_close_to_tell": 1}, "mean_difference": -0.7, "mean_absolute_difference_as_percent_of_the_mean_size": 44.3, "mean_absolute_difference_in_changes_between_members_as_percent_of_their_mean_size": 52.1}, "HISS against HSE06": {"on_each_member's_sign": {"agree": 4, "disagree": 0}, "on_each_pair's_order": {"agree": 5, "disagree": 0, "too_close_to_tell": 1}, "mean_difference": -0.81, "mean_absolute_difference_as_percent_of_the_mean_size": 51.3, "mean_absolute_difference_in_changes_between_members_as_percent_of_their_mean_size": 15.1}, "HSE06, relaxed against HSE06": {"on_each_member's_sign": {"agree": 4, "disagree": 0}, "on_each_pair's_order": {"agree": 5, "disagree": 0, "too_close_to_tell": 1}, "mean_difference": -0.0775, "mean_absolute_difference_as_percent_of_the_mean_size": 4.9, "mean_absolute_difference_in_changes_between_members_as_percent_of_their_mean_size": 2.1}, "r²SCAN against HSE06": {"on_each_member's_sign": {"agree": 2, "disagree": 0}, "on_each_pair's_order": {"agree": 1, "disagree": 0}, "mean_difference": 0.83, "mean_absolute_difference_as_percent_of_the_mean_size": 54.1, "mean_absolute_difference_in_changes_between_members_as_percent_of_their_mean_size": 34.8}}}, {"quantity": "the mean over sites of the trapped electrons' Kohn–Sham level, where it's the highest filled one, at charge −1, from the conduction edge, in eV", "methods_and_checks": ["Plane-wave PAW DFT, in periodic amorphous cells of 52 to 72 metal atoms that a learned potential quenched and r²SCAN relaxed. r²SCAN found the structures, and the hybrids are single points there. DD-PBE0 has 1/ε∞ of exact exchange, and HISS is a double range-separated hybrid. \"HSE06, relaxed\" is no single point, but has each structure converged again in HSE06. At each charge DFT relaxed starting structures about the site, and for a full shell that stayed there a learned potential proposed more. The lowest form at the site was taken, which needn't be the lowest in the cell. Where hops were searched, it then settled, step by step, into any lower minimum that it reaches with its electrons kept, either over less than 0.2 eV or, if that minimum is no hop away, by a way no higher than its lowest hop. Values are for the settled form unless they say otherwise. H was searched throughout one sphere, of radius 3.5 Å about an O, so its forms lie at different places. At +1 it's a hydroxyl. At −1 it was searched as H⁻ on metal, and separately as a hydroxyl beside two electrons that metals trap within 4.2 Å of the H, and a level takes the lower of those in each method unless it says otherwise. That second search mostly began by drawing two metals together as the O between them made way, or by making room for a lone pair on any Sn, Sb or Ge. It had no learned potential, hops or settling, so how fast its form arises is unknown, and charge 0 wasn't started from it. A formation energy has the Fermi level at the conduction edge, counts O from ½O₂ and H from ½H₂ at rest, and has Kumagai and Oba's correction for a charge's images. A level (q/q′) is the Fermi level at which those charges tie. Levels are counted from the same method's conduction edge in the perfect cell, with its atoms at rest, so a negative one is in the gap and a positive one in the band. A site that has no such form, as one that traps nothing, has no value. Two sites of a cell that give the same values, as where they lead to one form, count once. The methods share their sites, so they can agree on a difference that is only the sites' scatter, and the margin is only about one standard error of a difference. A random sample of defects was repeated, across some tens of amorphous oxides of In or Sn with various other cations. From each method's conduction edge, 136 levels lay on average 0.53 eV higher in r²SCAN than in the RPA with G₀W₀'s edge, and 0.38 higher in HSE06 (20 and 14% of G₀W₀'s gap). DD-PBE0's and HISS's differed from the RPA's by 2 and 4% of it (root mean squares), though their gaps are 19 and 23% wider. None of those was a one-electron level, or that of a hydroxyl's own search. Shallow forms may ionise in a larger cell. Nothing that this method gives for defects in this film has been checked against measurements. Against six measured amorphous oxides with Sn or Mg, HSE06's gaps were on average 31% too narrow, and HISS's and DD-PBE0's 12 and 15% off (root mean squares). What follows is of the same method in oxides of In, Ga and Zn alone. We found no measured thermodynamic level or formation energy of this defect in an amorphous film, so those and their trends with composition are unchecked. r²SCAN and HSE06 make H a shallow donor in crystalline ZnO, In₂O₃ and β-Ga₂O₃, as H or muonium is observed to be, while DD-PBE0 and HISS put its (+1/−1) level 0.3 eV under β-Ga₂O₃'s conduction edge. In dense amorphous InGaZnO₄ each method makes the lowest H⁺ stabler than the lowest H⁻ up to the conduction edge, in all eight cells, and in HSE06 no neutral atom was stable at any of 58 sites, as measured carriers and muons imply. A hydroxyl beside two trapped electrons, which was searched after that check, is stabler than the cell's lowest H⁺ at the edge in one of them in DD-PBE0 and HISS, and in none in r²SCAN or HSE06. With no bar set, H⁻'s filled level there (at the 50 or so sites where it stood out from the valence band) was on average 27% shallower in HSE06 than a measured state that grows with H but may be OH's, and 3 to 6% deeper in HISS and DD-PBE0. Five of hydrogen's harmonic wavenumbers in crystalline ZnO and In₂O₃ were 5.3% from measured ones in r²SCAN (root mean square, with the stretches' anharmonicity taken out), which just misses our bar of 5%. HSE06's gap of amorphous InGaZnO₄ is 21% under measured ones, and DD-PBE0's and HISS's are 8 to 9% over."], "members": [{"member": "Sn:Zn = 1:1, in cells of 155 atoms, cooled at 30 K/ps", "note": "Over 17 of 18 sites, with a standard error of about 0.11. It leaves out any site whose level is buried in the valence band in one of these methods, and so may be too shallow. At 7 of those 17 sites it rests on a form that is shallow in r²SCAN, with a filled level over the conduction edge or within 0.3 eV of it, and half or more of such forms ionised in a larger cell of an In–Ga–Zn oxide.", "r²SCAN": -0.39, "HSE06": -1.02, "DD-PBE0": -1.78, "HISS": -1.6, "HSE06, relaxed": -1.14}, {"member": "In:Sn:Zn = 1:1:1, in cells of 150 atoms, cooled at 30 K/ps", "note": "Over 16 of 18 sites, with a standard error of about 0.11. It leaves out any site whose level is buried in the valence band in one of these methods, and so may be too shallow. At 9 of those 16 sites it rests on a form that is shallow in r²SCAN, with a filled level over the conduction edge or within 0.3 eV of it, and half or more of such forms ionised in a larger cell of an In–Ga–Zn oxide.", "r²SCAN": -0.14, "HSE06": -0.68, "DD-PBE0": -1.37, "HISS": -1.19, "HSE06, relaxed": -0.84}, {"member": "In:Sn:Zn = 4:1:1, in cells of 150 atoms, cooled at 30 K/ps", "note": "Over 18 of 18 sites, with a standard error of about 0.09. It leaves out any site whose level is buried in the valence band in one of these methods, and so may be too shallow. At 14 of those 18 sites it rests on a form that is shallow in r²SCAN, with a filled level over the conduction edge or within 0.3 eV of it, and half or more of such forms ionised in a larger cell of an In–Ga–Zn oxide.", "r²SCAN": -0.08, "HSE06": -0.57, "DD-PBE0": -1.2, "HISS": -1.06, "HSE06, relaxed": -0.72}, {"member": "In₂O₃, in cells of 150 atoms, cooled at 30 K/ps", "note": "Over 16 of 18 sites, with a standard error of about 0.07. It leaves out any site whose level is buried in the valence band in one of these methods, and so may be too shallow. At 15 of those 16 sites it rests on a form that is shallow in r²SCAN, with a filled level over the conduction edge or within 0.3 eV of it, and half or more of such forms ionised in a larger cell of an In–Ga–Zn oxide.", "r²SCAN": 0.03, "HSE06": -0.4, "DD-PBE0": -0.96, "HISS": -0.86, "HSE06, relaxed": -0.57}], "agreement": {"margin": 0.16, "all methods": {"on_each_member's_sign": {"agree": 1, "disagree": 0, "too_close_to_tell": 3}, "on_each_pair's_order": {"agree": 4, "disagree": 0, "too_close_to_tell": 2}}, "HSE06 against r²SCAN": {"on_each_member's_sign": {"agree": 1, "disagree": 0, "too_close_to_tell": 3}, "on_each_pair's_order": {"agree": 4, "disagree": 0, "too_close_to_tell": 2}, "mean_difference": -0.522, "mean_absolute_difference_as_percent_of_the_mean_size": null, "mean_absolute_difference_in_changes_between_members_as_percent_of_their_mean_size": 49.2}, "DD-PBE0 against r²SCAN": {"on_each_member's_sign": {"agree": 1, "disagree": 0, "too_close_to_tell": 3}, "on_each_pair's_order": {"agree": 4, "disagree": 0, "too_close_to_tell": 2}, "mean_difference": -1.18, "mean_absolute_difference_as_percent_of_the_mean_size": null, "mean_absolute_difference_in_changes_between_members_as_percent_of_their_mean_size": 99.2}, "HISS against r²SCAN": {"on_each_member's_sign": {"agree": 1, "disagree": 0, "too_close_to_tell": 3}, "on_each_pair's_order": {"agree": 4, "disagree": 0, "too_close_to_tell": 2}, "mean_difference": -1.03, "mean_absolute_difference_as_percent_of_the_mean_size": null, "mean_absolute_difference_in_changes_between_members_as_percent_of_their_mean_size": 78.0}, "HSE06, relaxed against r²SCAN": {"on_each_member's_sign": {"agree": 1, "disagree": 0, "too_close_to_tell": 3}, "on_each_pair's_order": {"agree": 4, "disagree": 0, "too_close_to_tell": 2}, "mean_difference": -0.672, "mean_absolute_difference_as_percent_of_the_mean_size": null, "mean_absolute_difference_in_changes_between_members_as_percent_of_their_mean_size": 38.6}}}, {"quantity": "the mean over sites of the level (+1/−1) from the conduction edge with H⁻ alone at −1, in eV", "methods_and_checks": ["Plane-wave PAW DFT, in periodic amorphous cells of 52 to 72 metal atoms that a learned potential quenched and r²SCAN relaxed. r²SCAN found the structures, and the hybrids are single points there. DD-PBE0 has 1/ε∞ of exact exchange, and HISS is a double range-separated hybrid. \"HSE06, relaxed\" is no single point, but has each structure converged again in HSE06. At each charge DFT relaxed starting structures about the site, and for a full shell that stayed there a learned potential proposed more. The lowest form at the site was taken, which needn't be the lowest in the cell. Where hops were searched, it then settled, step by step, into any lower minimum that it reaches with its electrons kept, either over less than 0.2 eV or, if that minimum is no hop away, by a way no higher than its lowest hop. Values are for the settled form unless they say otherwise. H was searched throughout one sphere, of radius 3.5 Å about an O, so its forms lie at different places. At +1 it's a hydroxyl. At −1 it was searched as H⁻ on metal, and separately as a hydroxyl beside two electrons that metals trap within 4.2 Å of the H, and a level takes the lower of those in each method unless it says otherwise. That second search mostly began by drawing two metals together as the O between them made way, or by making room for a lone pair on any Sn, Sb or Ge. It had no learned potential, hops or settling, so how fast its form arises is unknown, and charge 0 wasn't started from it. A formation energy has the Fermi level at the conduction edge, counts O from ½O₂ and H from ½H₂ at rest, and has Kumagai and Oba's correction for a charge's images. A level (q/q′) is the Fermi level at which those charges tie. Levels are counted from the same method's conduction edge in the perfect cell, with its atoms at rest, so a negative one is in the gap and a positive one in the band. A site that has no such form, as one that traps nothing, has no value. Two sites of a cell that give the same values, as where they lead to one form, count once. The methods share their sites, so they can agree on a difference that is only the sites' scatter, and the margin is only about one standard error of a difference. A random sample of defects was repeated, across some tens of amorphous oxides of In or Sn with various other cations. From each method's conduction edge, 136 levels lay on average 0.53 eV higher in r²SCAN than in the RPA with G₀W₀'s edge, and 0.38 higher in HSE06 (20 and 14% of G₀W₀'s gap). DD-PBE0's and HISS's differed from the RPA's by 2 and 4% of it (root mean squares), though their gaps are 19 and 23% wider. None of those was a one-electron level, or that of a hydroxyl's own search. Shallow forms may ionise in a larger cell. Nothing that this method gives for defects in this film has been checked against measurements. Against six measured amorphous oxides with Sn or Mg, HSE06's gaps were on average 31% too narrow, and HISS's and DD-PBE0's 12 and 15% off (root mean squares). What follows is of the same method in oxides of In, Ga and Zn alone. We found no measured thermodynamic level or formation energy of this defect in an amorphous film, so those and their trends with composition are unchecked. r²SCAN and HSE06 make H a shallow donor in crystalline ZnO, In₂O₃ and β-Ga₂O₃, as H or muonium is observed to be, while DD-PBE0 and HISS put its (+1/−1) level 0.3 eV under β-Ga₂O₃'s conduction edge. In dense amorphous InGaZnO₄ each method makes the lowest H⁺ stabler than the lowest H⁻ up to the conduction edge, in all eight cells, and in HSE06 no neutral atom was stable at any of 58 sites, as measured carriers and muons imply. A hydroxyl beside two trapped electrons, which was searched after that check, is stabler than the cell's lowest H⁺ at the edge in one of them in DD-PBE0 and HISS, and in none in r²SCAN or HSE06. With no bar set, H⁻'s filled level there (at the 50 or so sites where it stood out from the valence band) was on average 27% shallower in HSE06 than a measured state that grows with H but may be OH's, and 3 to 6% deeper in HISS and DD-PBE0. Five of hydrogen's harmonic wavenumbers in crystalline ZnO and In₂O₃ were 5.3% from measured ones in r²SCAN (root mean square, with the stretches' anharmonicity taken out), which just misses our bar of 5%. HSE06's gap of amorphous InGaZnO₄ is 21% under measured ones, and DD-PBE0's and HISS's are 8 to 9% over."], "members": [{"member": "Sn:Zn = 1:1, in cells of 155 atoms, cooled at 30 K/ps", "note": "Over 16 of 18 sites, with a standard error of about 0.05.", "r²SCAN": 1.23, "HSE06": 1.09, "DD-PBE0": 0.73, "HISS": 0.72, "HSE06, relaxed": 1.04}, {"member": "In:Sn:Zn = 1:1:1, in cells of 150 atoms, cooled at 30 K/ps", "note": "Over 17 of 18 sites, with a standard error of about 0.06.", "r²SCAN": 1.38, "HSE06": 1.25, "DD-PBE0": 0.92, "HISS": 0.84, "HSE06, relaxed": 1.2}, {"member": "In:Sn:Zn = 4:1:1, in cells of 150 atoms, cooled at 30 K/ps", "note": "Over 17 of 18 sites, with a standard error of about 0.05.", "r²SCAN": 1.49, "HSE06": 1.38, "DD-PBE0": 1.08, "HISS": 1.0, "HSE06, relaxed": 1.33}, {"member": "In₂O₃, in cells of 150 atoms, cooled at 30 K/ps", "note": "Over 16 of 18 sites, with a standard error of about 0.05.", "r²SCAN": 1.66, "HSE06": 1.56, "DD-PBE0": 1.3, "HISS": 1.18, "HSE06, relaxed": 1.52}], "agreement": {"margin": 0.08, "all methods": {"on_each_member's_sign": {"agree": 4, "disagree": 0}, "on_each_pair's_order": {"agree": 6, "disagree": 0}}, "HSE06 against r²SCAN": {"on_each_member's_sign": {"agree": 4, "disagree": 0}, "on_each_pair's_order": {"agree": 6, "disagree": 0}, "mean_difference": -0.12, "mean_absolute_difference_as_percent_of_the_mean_size": 8.3, "mean_absolute_difference_in_changes_between_members_as_percent_of_their_mean_size": 10.0}, "DD-PBE0 against r²SCAN": {"on_each_member's_sign": {"agree": 4, "disagree": 0}, "on_each_pair's_order": {"agree": 6, "disagree": 0}, "mean_difference": -0.432, "mean_absolute_difference_as_percent_of_the_mean_size": 30.0, "mean_absolute_difference_in_changes_between_members_as_percent_of_their_mean_size": 33.6}, "HISS against r²SCAN": {"on_each_member's_sign": {"agree": 4, "disagree": 0}, "on_each_pair's_order": {"agree": 6, "disagree": 0}, "mean_difference": -0.505, "mean_absolute_difference_as_percent_of_the_mean_size": 35.1, "mean_absolute_difference_in_changes_between_members_as_percent_of_their_mean_size": 14.3}, "HSE06, relaxed against r²SCAN": {"on_each_member's_sign": {"agree": 4, "disagree": 0}, "on_each_pair's_order": {"agree": 6, "disagree": 0}, "mean_difference": -0.167, "mean_absolute_difference_as_percent_of_the_mean_size": 11.6, "mean_absolute_difference_in_changes_between_members_as_percent_of_their_mean_size": 12.1}}}, {"quantity": "the mean over sites of the formation energy at charge −1 with H⁻ alone, in eV", "methods_and_checks": ["Plane-wave PAW DFT, in periodic amorphous cells of 52 to 72 metal atoms that a learned potential quenched and r²SCAN relaxed. r²SCAN found the structures, and the hybrids are single points there. DD-PBE0 has 1/ε∞ of exact exchange, and HISS is a double range-separated hybrid. \"HSE06, relaxed\" is no single point, but has each structure converged again in HSE06. At each charge DFT relaxed starting structures about the site, and for a full shell that stayed there a learned potential proposed more. The lowest form at the site was taken, which needn't be the lowest in the cell. Where hops were searched, it then settled, step by step, into any lower minimum that it reaches with its electrons kept, either over less than 0.2 eV or, if that minimum is no hop away, by a way no higher than its lowest hop. Values are for the settled form unless they say otherwise. H was searched throughout one sphere, of radius 3.5 Å about an O, so its forms lie at different places. At +1 it's a hydroxyl. At −1 it was searched as H⁻ on metal, and separately as a hydroxyl beside two electrons that metals trap within 4.2 Å of the H, and a level takes the lower of those in each method unless it says otherwise. That second search mostly began by drawing two metals together as the O between them made way, or by making room for a lone pair on any Sn, Sb or Ge. It had no learned potential, hops or settling, so how fast its form arises is unknown, and charge 0 wasn't started from it. A formation energy has the Fermi level at the conduction edge, counts O from ½O₂ and H from ½H₂ at rest, and has Kumagai and Oba's correction for a charge's images. A level (q/q′) is the Fermi level at which those charges tie. Levels are counted from the same method's conduction edge in the perfect cell, with its atoms at rest, so a negative one is in the gap and a positive one in the band. A site that has no such form, as one that traps nothing, has no value. Two sites of a cell that give the same values, as where they lead to one form, count once. The methods share their sites, so they can agree on a difference that is only the sites' scatter, and the margin is only about one standard error of a difference. A random sample of defects was repeated, across some tens of amorphous oxides of In or Sn with various other cations. From each method's conduction edge, 136 levels lay on average 0.53 eV higher in r²SCAN than in the RPA with G₀W₀'s edge, and 0.38 higher in HSE06 (20 and 14% of G₀W₀'s gap). DD-PBE0's and HISS's differed from the RPA's by 2 and 4% of it (root mean squares), though their gaps are 19 and 23% wider. None of those was a one-electron level, or that of a hydroxyl's own search. Shallow forms may ionise in a larger cell. Nothing that this method gives for defects in this film has been checked against measurements. Against six measured amorphous oxides with Sn or Mg, HSE06's gaps were on average 31% too narrow, and HISS's and DD-PBE0's 12 and 15% off (root mean squares). What follows is of the same method in oxides of In, Ga and Zn alone. We found no measured thermodynamic level or formation energy of this defect in an amorphous film, so those and their trends with composition are unchecked. r²SCAN and HSE06 make H a shallow donor in crystalline ZnO, In₂O₃ and β-Ga₂O₃, as H or muonium is observed to be, while DD-PBE0 and HISS put its (+1/−1) level 0.3 eV under β-Ga₂O₃'s conduction edge. In dense amorphous InGaZnO₄ each method makes the lowest H⁺ stabler than the lowest H⁻ up to the conduction edge, in all eight cells, and in HSE06 no neutral atom was stable at any of 58 sites, as measured carriers and muons imply. A hydroxyl beside two trapped electrons, which was searched after that check, is stabler than the cell's lowest H⁺ at the edge in one of them in DD-PBE0 and HISS, and in none in r²SCAN or HSE06. With no bar set, H⁻'s filled level there (at the 50 or so sites where it stood out from the valence band) was on average 27% shallower in HSE06 than a measured state that grows with H but may be OH's, and 3 to 6% deeper in HISS and DD-PBE0. Five of hydrogen's harmonic wavenumbers in crystalline ZnO and In₂O₃ were 5.3% from measured ones in r²SCAN (root mean square, with the stretches' anharmonicity taken out), which just misses our bar of 5%. HSE06's gap of amorphous InGaZnO₄ is 21% under measured ones, and DD-PBE0's and HISS's are 8 to 9% over."], "members": [{"member": "Sn:Zn = 1:1, in cells of 155 atoms, cooled at 30 K/ps", "note": "Over 17 of 18 sites, with a standard error of about 0.07.", "r²SCAN": 1.37, "HSE06": 1.24, "DD-PBE0": 0.87, "HISS": 0.82, "HSE06, relaxed": 1.19}, {"member": "In:Sn:Zn = 1:1:1, in cells of 150 atoms, cooled at 30 K/ps", "note": "Over 17 of 18 sites, with a standard error of about 0.13.", "r²SCAN": 1.56, "HSE06": 1.42, "DD-PBE0": 1.08, "HISS": 0.98, "HSE06, relaxed": 1.37}, {"member": "In:Sn:Zn = 4:1:1, in cells of 150 atoms, cooled at 30 K/ps", "note": "Over 16 of 18 sites, with a standard error of about 0.09.", "r²SCAN": 1.69, "HSE06": 1.57, "DD-PBE0": 1.27, "HISS": 1.14, "HSE06, relaxed": 1.52}, {"member": "In₂O₃, in cells of 150 atoms, cooled at 30 K/ps", "note": "Over 17 of 18 sites, with a standard error of about 0.09.", "r²SCAN": 1.9, "HSE06": 1.79, "DD-PBE0": 1.53, "HISS": 1.38, "HSE06, relaxed": 1.75}], "agreement": {"margin": 0.19, "all methods": {"on_each_member's_sign": {"agree": 4, "disagree": 0}, "on_each_pair's_order": {"agree": 4, "disagree": 0, "too_close_to_tell": 2}}, "HSE06 against r²SCAN": {"on_each_member's_sign": {"agree": 4, "disagree": 0}, "on_each_pair's_order": {"agree": 4, "disagree": 0, "too_close_to_tell": 2}, "mean_difference": -0.125, "mean_absolute_difference_as_percent_of_the_mean_size": 7.7, "mean_absolute_difference_in_changes_between_members_as_percent_of_their_mean_size": 5.8}, "DD-PBE0 against r²SCAN": {"on_each_member's_sign": {"agree": 4, "disagree": 0}, "on_each_pair's_order": {"agree": 4, "disagree": 0, "too_close_to_tell": 2}, "mean_difference": -0.443, "mean_absolute_difference_as_percent_of_the_mean_size": 27.1, "mean_absolute_difference_in_changes_between_members_as_percent_of_their_mean_size": 26.2}, "HISS against r²SCAN": {"on_each_member's_sign": {"agree": 4, "disagree": 0}, "on_each_pair's_order": {"agree": 4, "disagree": 0, "too_close_to_tell": 2}, "mean_difference": -0.55, "mean_absolute_difference_as_percent_of_the_mean_size": 33.7, "mean_absolute_difference_in_changes_between_members_as_percent_of_their_mean_size": 10.5}, "HSE06, relaxed against r²SCAN": {"on_each_member's_sign": {"agree": 4, "disagree": 0}, "on_each_pair's_order": {"agree": 4, "disagree": 0, "too_close_to_tell": 2}, "mean_difference": -0.172, "mean_absolute_difference_as_percent_of_the_mean_size": 10.6, "mean_absolute_difference_in_changes_between_members_as_percent_of_their_mean_size": 7.6}}}, {"quantity": "the mean over sites of the energy at charge −1 of the hydroxyl beside trapped electrons, over H⁻'s, in eV", "methods_and_checks": ["Plane-wave PAW DFT, in periodic amorphous cells of 52 to 72 metal atoms that a learned potential quenched and r²SCAN relaxed. r²SCAN found the structures, and the hybrids are single points there. DD-PBE0 has 1/ε∞ of exact exchange, and HISS is a double range-separated hybrid. \"HSE06, relaxed\" is no single point, but has each structure converged again in HSE06. At each charge DFT relaxed starting structures about the site, and for a full shell that stayed there a learned potential proposed more. The lowest form at the site was taken, which needn't be the lowest in the cell. Where hops were searched, it then settled, step by step, into any lower minimum that it reaches with its electrons kept, either over less than 0.2 eV or, if that minimum is no hop away, by a way no higher than its lowest hop. Values are for the settled form unless they say otherwise. H was searched throughout one sphere, of radius 3.5 Å about an O, so its forms lie at different places. At +1 it's a hydroxyl. At −1 it was searched as H⁻ on metal, and separately as a hydroxyl beside two electrons that metals trap within 4.2 Å of the H, and a level takes the lower of those in each method unless it says otherwise. That second search mostly began by drawing two metals together as the O between them made way, or by making room for a lone pair on any Sn, Sb or Ge. It had no learned potential, hops or settling, so how fast its form arises is unknown, and charge 0 wasn't started from it. A formation energy has the Fermi level at the conduction edge, counts O from ½O₂ and H from ½H₂ at rest, and has Kumagai and Oba's correction for a charge's images. A level (q/q′) is the Fermi level at which those charges tie. Levels are counted from the same method's conduction edge in the perfect cell, with its atoms at rest, so a negative one is in the gap and a positive one in the band. A site that has no such form, as one that traps nothing, has no value. Two sites of a cell that give the same values, as where they lead to one form, count once. The methods share their sites, so they can agree on a difference that is only the sites' scatter, and the margin is only about one standard error of a difference. A random sample of defects was repeated, across some tens of amorphous oxides of In or Sn with various other cations. From each method's conduction edge, 136 levels lay on average 0.53 eV higher in r²SCAN than in the RPA with G₀W₀'s edge, and 0.38 higher in HSE06 (20 and 14% of G₀W₀'s gap). DD-PBE0's and HISS's differed from the RPA's by 2 and 4% of it (root mean squares), though their gaps are 19 and 23% wider. None of those was a one-electron level, or that of a hydroxyl's own search. Shallow forms may ionise in a larger cell. Nothing that this method gives for defects in this film has been checked against measurements. Against six measured amorphous oxides with Sn or Mg, HSE06's gaps were on average 31% too narrow, and HISS's and DD-PBE0's 12 and 15% off (root mean squares). What follows is of the same method in oxides of In, Ga and Zn alone. We found no measured thermodynamic level or formation energy of this defect in an amorphous film, so those and their trends with composition are unchecked. r²SCAN and HSE06 make H a shallow donor in crystalline ZnO, In₂O₃ and β-Ga₂O₃, as H or muonium is observed to be, while DD-PBE0 and HISS put its (+1/−1) level 0.3 eV under β-Ga₂O₃'s conduction edge. In dense amorphous InGaZnO₄ each method makes the lowest H⁺ stabler than the lowest H⁻ up to the conduction edge, in all eight cells, and in HSE06 no neutral atom was stable at any of 58 sites, as measured carriers and muons imply. A hydroxyl beside two trapped electrons, which was searched after that check, is stabler than the cell's lowest H⁺ at the edge in one of them in DD-PBE0 and HISS, and in none in r²SCAN or HSE06. With no bar set, H⁻'s filled level there (at the 50 or so sites where it stood out from the valence band) was on average 27% shallower in HSE06 than a measured state that grows with H but may be OH's, and 3 to 6% deeper in HISS and DD-PBE0. Five of hydrogen's harmonic wavenumbers in crystalline ZnO and In₂O₃ were 5.3% from measured ones in r²SCAN (root mean square, with the stretches' anharmonicity taken out), which just misses our bar of 5%. HSE06's gap of amorphous InGaZnO₄ is 21% under measured ones, and DD-PBE0's and HISS's are 8 to 9% over."], "members": [{"member": "Sn:Zn = 1:1, in cells of 155 atoms, cooled at 30 K/ps", "note": "Over 16 of 18 sites, with a standard error of about 0.08. At 7 of those 16 sites it rests on a form that is shallow in r²SCAN, with a filled level over the conduction edge or within 0.3 eV of it, and half or more of such forms ionised in a larger cell of an In–Ga–Zn oxide.", "r²SCAN": -0.76, "HSE06": -0.82, "DD-PBE0": -0.8, "HISS": -0.68, "HSE06, relaxed": -0.82}, {"member": "In:Sn:Zn = 1:1:1, in cells of 150 atoms, cooled at 30 K/ps", "note": "Over 16 of 18 sites, with a standard error of about 0.18. At 9 of those 16 sites it rests on a form that is shallow in r²SCAN, with a filled level over the conduction edge or within 0.3 eV of it, and half or more of such forms ionised in a larger cell of an In–Ga–Zn oxide.", "r²SCAN": -0.54, "HSE06": -0.62, "DD-PBE0": -0.6, "HISS": -0.48, "HSE06, relaxed": -0.63}, {"member": "In:Sn:Zn = 4:1:1, in cells of 150 atoms, cooled at 30 K/ps", "note": "Over 17 of 18 sites, with a standard error of about 0.12. At 14 of those 17 sites it rests on a form that is shallow in r²SCAN, with a filled level over the conduction edge or within 0.3 eV of it, and half or more of such forms ionised in a larger cell of an In–Ga–Zn oxide.", "r²SCAN": -0.61, "HSE06": -0.62, "DD-PBE0": -0.61, "HISS": -0.41, "HSE06, relaxed": -0.62}, {"member": "In₂O₃, in cells of 150 atoms, cooled at 30 K/ps", "note": "Over 15 of 18 sites, with a standard error of about 0.15. At 14 of those 15 sites it rests on a form that is shallow in r²SCAN, with a filled level over the conduction edge or within 0.3 eV of it, and half or more of such forms ionised in a larger cell of an In–Ga–Zn oxide.", "r²SCAN": -0.26, "HSE06": -0.35, "DD-PBE0": -0.34, "HISS": -0.18, "HSE06, relaxed": -0.37}], "agreement": {"margin": 0.25, "all methods": {"on_each_member's_sign": {"agree": 3, "disagree": 0, "too_close_to_tell": 1}, "on_each_pair's_order": {"agree": 2, "disagree": 0, "too_close_to_tell": 4}}, "HSE06 against r²SCAN": {"on_each_member's_sign": {"agree": 4, "disagree": 0}, "on_each_pair's_order": {"agree": 3, "disagree": 0, "too_close_to_tell": 3}, "mean_difference": -0.06, "mean_absolute_difference_as_percent_of_the_mean_size": 11.1, "mean_absolute_difference_in_changes_between_members_as_percent_of_their_mean_size": 16.6}, "DD-PBE0 against r²SCAN": {"on_each_member's_sign": {"agree": 4, "disagree": 0}, "on_each_pair's_order": {"agree": 3, "disagree": 0, "too_close_to_tell": 3}, "mean_difference": -0.045, "mean_absolute_difference_as_percent_of_the_mean_size": 8.3, "mean_absolute_difference_in_changes_between_members_as_percent_of_their_mean_size": 16.6}, "HISS against r²SCAN": {"on_each_member's_sign": {"agree": 3, "disagree": 0, "too_close_to_tell": 1}, "on_each_pair's_order": {"agree": 2, "disagree": 0, "too_close_to_tell": 4}, "mean_difference": 0.105, "mean_absolute_difference_as_percent_of_the_mean_size": 19.4, "mean_absolute_difference_in_changes_between_members_as_percent_of_their_mean_size": 26.8}, "HSE06, relaxed against r²SCAN": {"on_each_member's_sign": {"agree": 4, "disagree": 0}, "on_each_pair's_order": {"agree": 2, "disagree": 0, "too_close_to_tell": 4}, "mean_difference": -0.0675, "mean_absolute_difference_as_percent_of_the_mean_size": 12.4, "mean_absolute_difference_in_changes_between_members_as_percent_of_their_mean_size": 21.0}}}, {"quantity": "the mean over sites of the barrier of the lowest hop found at charge +1 (the proton moves to another O), in eV", "methods_and_checks": ["Plane-wave PAW DFT, in periodic amorphous cells of 52 to 72 metal atoms that a learned potential quenched and r²SCAN relaxed. r²SCAN found the structures, and the hybrids are single points there. DD-PBE0 has 1/ε∞ of exact exchange, and HISS is a double range-separated hybrid. \"HSE06, relaxed\" is no single point, but has each structure converged again in HSE06. At each charge DFT relaxed starting structures about the site, and for a full shell that stayed there a learned potential proposed more. The lowest form at the site was taken, which needn't be the lowest in the cell. Where hops were searched, it then settled, step by step, into any lower minimum that it reaches with its electrons kept, either over less than 0.2 eV or, if that minimum is no hop away, by a way no higher than its lowest hop. Values are for the settled form unless they say otherwise. H was searched throughout one sphere, of radius 3.5 Å about an O, so its forms lie at different places. At +1 it's a hydroxyl. At −1 it was searched as H⁻ on metal, and separately as a hydroxyl beside two electrons that metals trap within 4.2 Å of the H, and a level takes the lower of those in each method unless it says otherwise. That second search mostly began by drawing two metals together as the O between them made way, or by making room for a lone pair on any Sn, Sb or Ge. It had no learned potential, hops or settling, so how fast its form arises is unknown, and charge 0 wasn't started from it. A hop moves an O or H by over 1.5 Å to another site, or changes what an H is bonded to. It keeps any trapped electrons at every minimum and saddle on its way, and in r²SCAN has a barrier back of at least 0.15 eV. Its barrier is r²SCAN's highest saddle over the start, with no zero-point energy or correction for images. Where it has several, those within 0.1 eV of that one were tested too, and some lower ones, as where its prefactor is large. Its rate adds the waiting time over any of them that lengthens the wait by a quarter or more in some method. An untested one may still be the slowest. A rate is along that one way, and counts no time in any minimum but the start. A hop's end may fall further. A single hop may be undone, so these aren't the activation energies of diffusion. A hop is a site's lowest of its sort in r²SCAN, even where the defect would sooner ionise. A site has no value where none of that sort was converged, and may have none where its search suggests a lower one, so those that have one needn't be typical. Nor has it one in a method in which the hop is shallow, with a filled level at its start or a counted saddle over the conduction edge or within 0.3 eV of it. Two sites of a cell that give the same values, as where they lead to one form, count once. The methods share their sites, so they can agree on a difference that is only the sites' scatter, and the margin is only about one standard error of a difference. A random sample of defects was repeated, across some tens of amorphous oxides of In or Sn with various other cations. Against the RPA at the same structures, 227 barriers differed by 14% of their mean in r²SCAN, 8% in HSE06, 7% in DD-PBE0 and 18% in HISS (root mean squares). On average r²SCAN's were 7% lower, and HISS's 7% higher. The following tests are of the same methods in amorphous In–Ga–Zn oxides, and not in this film. Converged again in cells eight times as large, in r²SCAN at the lower cutoff, 61 barriers moved by 0.10 eV (root mean square; 12% of their mean), and most where the defect rearranges the film widely. Nine more had saddles whose filled level lay over r²SCAN's conduction edge or within 0.3 eV of it, and at least four of those ionised. Even with their electrons kept at the defect, the nine fell by 25% on average (17% in HSE06 at those structures), and two by over 75%. Nothing that this method gives for defects in this film has been checked against measurements. Against six measured amorphous oxides with Sn or Mg, HSE06's gaps were on average 31% too narrow, and HISS's and DD-PBE0's 12 and 15% off (root mean squares). What follows is of the same method in oxides of In, Ga and Zn alone. We found no measurement of single hops in a film, or of H⁻'s, so only H⁺'s long-range diffusion was tested. For H⁺ in crystalline In₂O₃, HSE06's diffusivity at 450 °C was 6 times the measured one, within our bar of 30 times, but its activation energy was 44% (0.21 eV) too high, which misses our bar of 25%. In amorphous InGaZnO₄, HSE06's diffusivity (a geometric mean of eight cells) was off from four measured ones by a factor of 12 (from the logarithms' root mean square), within the bar of 30, being about 12 times too low at 100 °C and 19 times too high at 400. Its activation energy was 54% (0.44 eV) over the slope through those four, which misses the bar of 25%, and the other methods' were 46 to 68% over. The search was widened after the first comparison, in which HSE06 had a factor of 14 and 61%. The four are from one study, by way of a later paper's figure, of films rich in H whose ratio we took to be 1:1:1, and don't lie on one line: deuterium's slope up to 200 °C is 0.89 eV, and H's from 300 °C is 1.29. In crystalline ZnO, where we set no bar as measured slopes disagree, HSE06's diffusivity at 300 °C was about 85 times two measured ones, which traps may lower. Models of films' anneals and transistors' drift that were built on like calculations have missed their tests against measurements."], "members": [{"member": "Sn:Zn = 1:1, in cells of 155 atoms, cooled at 30 K/ps", "note": "Over 16 of 18 sites, with a standard error of about 0.06.", "r²SCAN": 0.62, "HSE06": 0.67, "DD-PBE0": 0.68, "HISS": 0.78, "HSE06, relaxed": 0.67}, {"member": "In:Sn:Zn = 1:1:1, in cells of 150 atoms, cooled at 30 K/ps", "note": "Over 14 of 18 sites, with a standard error of about 0.07.", "r²SCAN": 0.66, "HSE06": 0.69, "DD-PBE0": 0.69, "HISS": 0.75, "HSE06, relaxed": 0.69}, {"member": "In:Sn:Zn = 4:1:1, in cells of 150 atoms, cooled at 30 K/ps", "note": "Over 17 of 18 sites, with a standard error of about 0.05.", "r²SCAN": 0.54, "HSE06": 0.56, "DD-PBE0": 0.56, "HISS": 0.62, "HSE06, relaxed": 0.55}, {"member": "In₂O₃, in cells of 150 atoms, cooled at 30 K/ps", "note": "Over 17 of 18 sites, with a standard error of about 0.06.", "r²SCAN": 0.73, "HSE06": 0.75, "DD-PBE0": 0.75, "HISS": 0.82, "HSE06, relaxed": 0.76}], "agreement": {"margin": 0.1, "all methods": {"on_each_member's_sign": {"agree": 4, "disagree": 0}, "on_each_pair's_order": {"agree": 2, "disagree": 0, "too_close_to_tell": 4}}, "HSE06 against r²SCAN": {"on_each_member's_sign": {"agree": 4, "disagree": 0}, "on_each_pair's_order": {"agree": 2, "disagree": 0, "too_close_to_tell": 4}, "mean_difference": 0.03, "mean_absolute_difference_as_percent_of_the_mean_size": 4.7, "mean_absolute_difference_in_changes_between_members_as_percent_of_their_mean_size": 16.4}, "DD-PBE0 against r²SCAN": {"on_each_member's_sign": {"agree": 4, "disagree": 0}, "on_each_pair's_order": {"agree": 2, "disagree": 0, "too_close_to_tell": 4}, "mean_difference": 0.0325, "mean_absolute_difference_as_percent_of_the_mean_size": 5.1, "mean_absolute_difference_in_changes_between_members_as_percent_of_their_mean_size": 21.3}, "HISS against r²SCAN": {"on_each_member's_sign": {"agree": 4, "disagree": 0}, "on_each_pair's_order": {"agree": 2, "disagree": 0, "too_close_to_tell": 4}, "mean_difference": 0.105, "mean_absolute_difference_as_percent_of_the_mean_size": 16.5, "mean_absolute_difference_in_changes_between_members_as_percent_of_their_mean_size": 39.3}, "HSE06, relaxed against r²SCAN": {"on_each_member's_sign": {"agree": 4, "disagree": 0}, "on_each_pair's_order": {"agree": 2, "disagree": 0, "too_close_to_tell": 4}, "mean_difference": 0.03, "mean_absolute_difference_as_percent_of_the_mean_size": 4.7, "mean_absolute_difference_in_changes_between_members_as_percent_of_their_mean_size": 19.7}}}, {"quantity": "the mean over sites of log10 of the rate per second of the lowest hop found at charge +1 (the proton moves to another O), at 400 °C", "methods_and_checks": ["Plane-wave PAW DFT, in periodic amorphous cells of 52 to 72 metal atoms that a learned potential quenched and r²SCAN relaxed. r²SCAN found the structures, and the hybrids are single points there. DD-PBE0 has 1/ε∞ of exact exchange, and HISS is a double range-separated hybrid. \"HSE06, relaxed\" is no single point, but has each structure converged again in HSE06. At each charge DFT relaxed starting structures about the site, and for a full shell that stayed there a learned potential proposed more. The lowest form at the site was taken, which needn't be the lowest in the cell. Where hops were searched, it then settled, step by step, into any lower minimum that it reaches with its electrons kept, either over less than 0.2 eV or, if that minimum is no hop away, by a way no higher than its lowest hop. Values are for the settled form unless they say otherwise. H was searched throughout one sphere, of radius 3.5 Å about an O, so its forms lie at different places. At +1 it's a hydroxyl. At −1 it was searched as H⁻ on metal, and separately as a hydroxyl beside two electrons that metals trap within 4.2 Å of the H, and a level takes the lower of those in each method unless it says otherwise. That second search mostly began by drawing two metals together as the O between them made way, or by making room for a lone pair on any Sn, Sb or Ge. It had no learned potential, hops or settling, so how fast its form arises is unknown, and charge 0 wasn't started from it. A hop moves an O or H by over 1.5 Å to another site, or changes what an H is bonded to. It keeps any trapped electrons at every minimum and saddle on its way, and in r²SCAN has a barrier back of at least 0.15 eV. Its barrier is r²SCAN's highest saddle over the start, with no zero-point energy or correction for images. Where it has several, those within 0.1 eV of that one were tested too, and some lower ones, as where its prefactor is large. Its rate adds the waiting time over any of them that lengthens the wait by a quarter or more in some method. An untested one may still be the slowest. A rate is along that one way, and counts no time in any minimum but the start. A hop's end may fall further. A single hop may be undone, so these aren't the activation energies of diffusion. A hop is a site's lowest of its sort in r²SCAN, even where the defect would sooner ionise. A site has no value where none of that sort was converged, and may have none where its search suggests a lower one, so those that have one needn't be typical. Nor has it one in a method in which the hop is shallow, with a filled level at its start or a counted saddle over the conduction edge or within 0.3 eV of it. Rates are from harmonic transition-state theory with quantum modes and no thermal expansion, times Skodje and Truhlar's tunnelling factor for a parabolic barrier. A prefactor is one saddle's rate divided by exp(−barrier/kT), so it includes the zero-point energy, which the barrier leaves out. Every method's rate has r²SCAN's prefactor, in which any other mode within 15 cm⁻¹ of zero counts as 15. Two sites of a cell that give the same values, as where they lead to one form, count once. The methods share their sites, so they can agree on a difference that is only the sites' scatter, and the margin is only about one standard error of a difference. A random sample of defects was repeated, across some tens of amorphous oxides of In or Sn with various other cations. Against the RPA at the same structures, 227 barriers differed by 14% of their mean in r²SCAN, 8% in HSE06, 7% in DD-PBE0 and 18% in HISS (root mean squares). On average r²SCAN's were 7% lower, and HISS's 7% higher. The following tests are of the same methods in amorphous In–Ga–Zn oxides, and not in this film. Converged again in cells eight times as large, in r²SCAN at the lower cutoff, 61 barriers moved by 0.10 eV (root mean square; 12% of their mean), and most where the defect rearranges the film widely. Nine more had saddles whose filled level lay over r²SCAN's conduction edge or within 0.3 eV of it, and at least four of those ionised. Even with their electrons kept at the defect, the nine fell by 25% on average (17% in HSE06 at those structures), and two by over 75%. Nothing that this method gives for defects in this film has been checked against measurements. Against six measured amorphous oxides with Sn or Mg, HSE06's gaps were on average 31% too narrow, and HISS's and DD-PBE0's 12 and 15% off (root mean squares). What follows is of the same method in oxides of In, Ga and Zn alone. We found no measurement of single hops in a film, or of H⁻'s, so only H⁺'s long-range diffusion was tested. For H⁺ in crystalline In₂O₃, HSE06's diffusivity at 450 °C was 6 times the measured one, within our bar of 30 times, but its activation energy was 44% (0.21 eV) too high, which misses our bar of 25%. In amorphous InGaZnO₄, HSE06's diffusivity (a geometric mean of eight cells) was off from four measured ones by a factor of 12 (from the logarithms' root mean square), within the bar of 30, being about 12 times too low at 100 °C and 19 times too high at 400. Its activation energy was 54% (0.44 eV) over the slope through those four, which misses the bar of 25%, and the other methods' were 46 to 68% over. The search was widened after the first comparison, in which HSE06 had a factor of 14 and 61%. The four are from one study, by way of a later paper's figure, of films rich in H whose ratio we took to be 1:1:1, and don't lie on one line: deuterium's slope up to 200 °C is 0.89 eV, and H's from 300 °C is 1.29. In crystalline ZnO, where we set no bar as measured slopes disagree, HSE06's diffusivity at 300 °C was about 85 times two measured ones, which traps may lower. Models of films' anneals and transistors' drift that were built on like calculations have missed their tests against measurements."], "members": [{"member": "Sn:Zn = 1:1, in cells of 155 atoms, cooled at 30 K/ps", "note": "Over 16 of 18 sites, with a standard error of about 0.43.", "r²SCAN": 9.1, "HSE06": 8.7, "DD-PBE0": 8.6, "HISS": 7.9, "HSE06, relaxed": 8.7}, {"member": "In:Sn:Zn = 1:1:1, in cells of 150 atoms, cooled at 30 K/ps", "note": "Over 14 of 18 sites, with a standard error of about 0.50. At 1 of the 18 sites the hop is too fast for the theory in some method, and the mean takes its formula's rate all the same, up to kT/h.", "r²SCAN": 8.6, "HSE06": 8.5, "DD-PBE0": 8.4, "HISS": 8.0, "HSE06, relaxed": 8.4}, {"member": "In:Sn:Zn = 4:1:1, in cells of 150 atoms, cooled at 30 K/ps", "note": "Over 17 of 18 sites, with a standard error of about 0.40. At 1 of the 18 sites the hop is too fast for the theory in some method, and the mean takes its formula's rate all the same, up to kT/h.", "r²SCAN": 9.4, "HSE06": 9.4, "DD-PBE0": 9.4, "HISS": 9.0, "HSE06, relaxed": 9.4}, {"member": "In₂O₃, in cells of 150 atoms, cooled at 30 K/ps", "note": "Over 17 of 18 sites, with a standard error of about 0.45.", "r²SCAN": 8.3, "HSE06": 8.1, "DD-PBE0": 8.1, "HISS": 7.6, "HSE06, relaxed": 8.1}], "agreement": {"margin": 0.7, "all methods": {"on_each_member's_sign": {"agree": 4, "disagree": 0}, "on_each_pair's_order": {"agree": 2, "disagree": 0, "too_close_to_tell": 4}}, "HSE06 against r²SCAN": {"on_each_member's_sign": {"agree": 4, "disagree": 0}, "on_each_pair's_order": {"agree": 2, "disagree": 0, "too_close_to_tell": 4}, "mean_difference": -0.175, "mean_absolute_difference_as_percent_of_the_mean_size": 2.0, "mean_absolute_difference_in_changes_between_members_as_percent_of_their_mean_size": null}, "DD-PBE0 against r²SCAN": {"on_each_member's_sign": {"agree": 4, "disagree": 0}, "on_each_pair's_order": {"agree": 2, "disagree": 0, "too_close_to_tell": 4}, "mean_difference": -0.225, "mean_absolute_difference_as_percent_of_the_mean_size": 2.5, "mean_absolute_difference_in_changes_between_members_as_percent_of_their_mean_size": null}, "HISS against r²SCAN": {"on_each_member's_sign": {"agree": 4, "disagree": 0}, "on_each_pair's_order": {"agree": 2, "disagree": 0, "too_close_to_tell": 4}, "mean_difference": -0.725, "mean_absolute_difference_as_percent_of_the_mean_size": 8.2, "mean_absolute_difference_in_changes_between_members_as_percent_of_their_mean_size": null}, "HSE06, relaxed against r²SCAN": {"on_each_member's_sign": {"agree": 4, "disagree": 0}, "on_each_pair's_order": {"agree": 2, "disagree": 0, "too_close_to_tell": 4}, "mean_difference": -0.2, "mean_absolute_difference_as_percent_of_the_mean_size": 2.3, "mean_absolute_difference_in_changes_between_members_as_percent_of_their_mean_size": null}}}, {"quantity": "the mean over sites of the barrier of the lowest hop found at charge −1 (from H on metal to a hydroxyl), in eV", "methods_and_checks": ["Plane-wave PAW DFT, in periodic amorphous cells of 52 to 72 metal atoms that a learned potential quenched and r²SCAN relaxed. r²SCAN found the structures, and the hybrids are single points there. DD-PBE0 has 1/ε∞ of exact exchange, and HISS is a double range-separated hybrid. \"HSE06, relaxed\" is no single point, but has each structure converged again in HSE06. At each charge DFT relaxed starting structures about the site, and for a full shell that stayed there a learned potential proposed more. The lowest form at the site was taken, which needn't be the lowest in the cell. Where hops were searched, it then settled, step by step, into any lower minimum that it reaches with its electrons kept, either over less than 0.2 eV or, if that minimum is no hop away, by a way no higher than its lowest hop. Values are for the settled form unless they say otherwise. H was searched throughout one sphere, of radius 3.5 Å about an O, so its forms lie at different places. At +1 it's a hydroxyl. At −1 it was searched as H⁻ on metal, and separately as a hydroxyl beside two electrons that metals trap within 4.2 Å of the H, and a level takes the lower of those in each method unless it says otherwise. That second search mostly began by drawing two metals together as the O between them made way, or by making room for a lone pair on any Sn, Sb or Ge. It had no learned potential, hops or settling, so how fast its form arises is unknown, and charge 0 wasn't started from it. A hop moves an O or H by over 1.5 Å to another site, or changes what an H is bonded to. It keeps any trapped electrons at every minimum and saddle on its way, and in r²SCAN has a barrier back of at least 0.15 eV. Its barrier is r²SCAN's highest saddle over the start, with no zero-point energy or correction for images. Where it has several, those within 0.1 eV of that one were tested too, and some lower ones, as where its prefactor is large. Its rate adds the waiting time over any of them that lengthens the wait by a quarter or more in some method. An untested one may still be the slowest. A rate is along that one way, and counts no time in any minimum but the start. A hop's end may fall further. A single hop may be undone, so these aren't the activation energies of diffusion. A hop is a site's lowest of its sort in r²SCAN, even where the defect would sooner ionise. A site has no value where none of that sort was converged, and may have none where its search suggests a lower one, so those that have one needn't be typical. Nor has it one in a method in which the hop is shallow, with a filled level at its start or a counted saddle over the conduction edge or within 0.3 eV of it. Two sites of a cell that give the same values, as where they lead to one form, count once. The methods share their sites, so they can agree on a difference that is only the sites' scatter, and the margin is only about one standard error of a difference. A random sample of defects was repeated, across some tens of amorphous oxides of In or Sn with various other cations. Against the RPA at the same structures, 227 barriers differed by 14% of their mean in r²SCAN, 8% in HSE06, 7% in DD-PBE0 and 18% in HISS (root mean squares). On average r²SCAN's were 7% lower, and HISS's 7% higher. The following tests are of the same methods in amorphous In–Ga–Zn oxides, and not in this film. Converged again in cells eight times as large, in r²SCAN at the lower cutoff, 61 barriers moved by 0.10 eV (root mean square; 12% of their mean), and most where the defect rearranges the film widely. Nine more had saddles whose filled level lay over r²SCAN's conduction edge or within 0.3 eV of it, and at least four of those ionised. Even with their electrons kept at the defect, the nine fell by 25% on average (17% in HSE06 at those structures), and two by over 75%. Nothing that this method gives for defects in this film has been checked against measurements. Against six measured amorphous oxides with Sn or Mg, HSE06's gaps were on average 31% too narrow, and HISS's and DD-PBE0's 12 and 15% off (root mean squares). What follows is of the same method in oxides of In, Ga and Zn alone. We found no measurement of single hops in a film, or of H⁻'s, so only H⁺'s long-range diffusion was tested. For H⁺ in crystalline In₂O₃, HSE06's diffusivity at 450 °C was 6 times the measured one, within our bar of 30 times, but its activation energy was 44% (0.21 eV) too high, which misses our bar of 25%. In amorphous InGaZnO₄, HSE06's diffusivity (a geometric mean of eight cells) was off from four measured ones by a factor of 12 (from the logarithms' root mean square), within the bar of 30, being about 12 times too low at 100 °C and 19 times too high at 400. Its activation energy was 54% (0.44 eV) over the slope through those four, which misses the bar of 25%, and the other methods' were 46 to 68% over. The search was widened after the first comparison, in which HSE06 had a factor of 14 and 61%. The four are from one study, by way of a later paper's figure, of films rich in H whose ratio we took to be 1:1:1, and don't lie on one line: deuterium's slope up to 200 °C is 0.89 eV, and H's from 300 °C is 1.29. In crystalline ZnO, where we set no bar as measured slopes disagree, HSE06's diffusivity at 300 °C was about 85 times two measured ones, which traps may lower. Models of films' anneals and transistors' drift that were built on like calculations have missed their tests against measurements."], "members": [{"member": "Sn:Zn = 1:1, in cells of 155 atoms, cooled at 30 K/ps", "note": "Over 5 of 18 sites, with a standard error of about 0.11. In r²SCAN the defect would probably ionise first at 3 of them, and the hop is shallow at 2 of them, where a larger cell would probably lower its barrier.", "HSE06": 0.78, "DD-PBE0": 0.8, "HISS": 0.93, "HSE06, relaxed": 0.77}, {"member": "In:Sn:Zn = 1:1:1, in cells of 150 atoms, cooled at 30 K/ps", "note": "Over 5 of 18 sites, with a standard error of about 0.13. In r²SCAN the hop is shallow at 2 of them, where a larger cell would probably lower its barrier.", "HSE06": 0.62, "DD-PBE0": 0.63, "HISS": 0.69, "HSE06, relaxed": 0.62}, {"member": "In:Sn:Zn = 4:1:1, in cells of 150 atoms, cooled at 30 K/ps", "note": "Over 5 of 18 sites, with a standard error of about 0.16. In r²SCAN the defect would probably ionise first at 2 of them, and the hop is shallow at 4 of them, where a larger cell would probably lower its barrier.", "HSE06": 0.84, "DD-PBE0": 0.85, "HISS": 1.06, "HSE06, relaxed": 0.83}], "agreement": {"margin": 0.23, "all methods": {"on_each_member's_sign": {"agree": 3, "disagree": 0}, "on_each_pair's_order": {"agree": 0, "disagree": 0, "too_close_to_tell": 3}}, "DD-PBE0 against HSE06": {"on_each_member's_sign": {"agree": 3, "disagree": 0}, "on_each_pair's_order": {"agree": 0, "disagree": 0, "too_close_to_tell": 3}, "mean_difference": 0.0133, "mean_absolute_difference_as_percent_of_the_mean_size": 1.8, "mean_absolute_difference_in_changes_between_members_as_percent_of_their_mean_size": null}, "HISS against HSE06": {"on_each_member's_sign": {"agree": 3, "disagree": 0}, "on_each_pair's_order": {"agree": 0, "disagree": 0, "too_close_to_tell": 3}, "mean_difference": 0.147, "mean_absolute_difference_as_percent_of_the_mean_size": 19.6, "mean_absolute_difference_in_changes_between_members_as_percent_of_their_mean_size": null}, "HSE06, relaxed against HSE06": {"on_each_member's_sign": {"agree": 3, "disagree": 0}, "on_each_pair's_order": {"agree": 0, "disagree": 0, "too_close_to_tell": 3}, "mean_difference": -0.00667, "mean_absolute_difference_as_percent_of_the_mean_size": 0.9, "mean_absolute_difference_in_changes_between_members_as_percent_of_their_mean_size": null}}}, {"quantity": "the mean over sites of log10 of the rate per second of the lowest hop found at charge −1 (from H on metal to a hydroxyl), at 400 °C", "methods_and_checks": ["Plane-wave PAW DFT, in periodic amorphous cells of 52 to 72 metal atoms that a learned potential quenched and r²SCAN relaxed. r²SCAN found the structures, and the hybrids are single points there. DD-PBE0 has 1/ε∞ of exact exchange, and HISS is a double range-separated hybrid. \"HSE06, relaxed\" is no single point, but has each structure converged again in HSE06. At each charge DFT relaxed starting structures about the site, and for a full shell that stayed there a learned potential proposed more. The lowest form at the site was taken, which needn't be the lowest in the cell. Where hops were searched, it then settled, step by step, into any lower minimum that it reaches with its electrons kept, either over less than 0.2 eV or, if that minimum is no hop away, by a way no higher than its lowest hop. Values are for the settled form unless they say otherwise. H was searched throughout one sphere, of radius 3.5 Å about an O, so its forms lie at different places. At +1 it's a hydroxyl. At −1 it was searched as H⁻ on metal, and separately as a hydroxyl beside two electrons that metals trap within 4.2 Å of the H, and a level takes the lower of those in each method unless it says otherwise. That second search mostly began by drawing two metals together as the O between them made way, or by making room for a lone pair on any Sn, Sb or Ge. It had no learned potential, hops or settling, so how fast its form arises is unknown, and charge 0 wasn't started from it. A hop moves an O or H by over 1.5 Å to another site, or changes what an H is bonded to. It keeps any trapped electrons at every minimum and saddle on its way, and in r²SCAN has a barrier back of at least 0.15 eV. Its barrier is r²SCAN's highest saddle over the start, with no zero-point energy or correction for images. Where it has several, those within 0.1 eV of that one were tested too, and some lower ones, as where its prefactor is large. Its rate adds the waiting time over any of them that lengthens the wait by a quarter or more in some method. An untested one may still be the slowest. A rate is along that one way, and counts no time in any minimum but the start. A hop's end may fall further. A single hop may be undone, so these aren't the activation energies of diffusion. A hop is a site's lowest of its sort in r²SCAN, even where the defect would sooner ionise. A site has no value where none of that sort was converged, and may have none where its search suggests a lower one, so those that have one needn't be typical. Nor has it one in a method in which the hop is shallow, with a filled level at its start or a counted saddle over the conduction edge or within 0.3 eV of it. Rates are from harmonic transition-state theory with quantum modes and no thermal expansion, times Skodje and Truhlar's tunnelling factor for a parabolic barrier. A prefactor is one saddle's rate divided by exp(−barrier/kT), so it includes the zero-point energy, which the barrier leaves out. Every method's rate has r²SCAN's prefactor, in which any other mode within 15 cm⁻¹ of zero counts as 15. Two sites of a cell that give the same values, as where they lead to one form, count once. The methods share their sites, so they can agree on a difference that is only the sites' scatter, and the margin is only about one standard error of a difference. A random sample of defects was repeated, across some tens of amorphous oxides of In or Sn with various other cations. Against the RPA at the same structures, 227 barriers differed by 14% of their mean in r²SCAN, 8% in HSE06, 7% in DD-PBE0 and 18% in HISS (root mean squares). On average r²SCAN's were 7% lower, and HISS's 7% higher. The following tests are of the same methods in amorphous In–Ga–Zn oxides, and not in this film. Converged again in cells eight times as large, in r²SCAN at the lower cutoff, 61 barriers moved by 0.10 eV (root mean square; 12% of their mean), and most where the defect rearranges the film widely. Nine more had saddles whose filled level lay over r²SCAN's conduction edge or within 0.3 eV of it, and at least four of those ionised. Even with their electrons kept at the defect, the nine fell by 25% on average (17% in HSE06 at those structures), and two by over 75%. Nothing that this method gives for defects in this film has been checked against measurements. Against six measured amorphous oxides with Sn or Mg, HSE06's gaps were on average 31% too narrow, and HISS's and DD-PBE0's 12 and 15% off (root mean squares). What follows is of the same method in oxides of In, Ga and Zn alone. We found no measurement of single hops in a film, or of H⁻'s, so only H⁺'s long-range diffusion was tested. For H⁺ in crystalline In₂O₃, HSE06's diffusivity at 450 °C was 6 times the measured one, within our bar of 30 times, but its activation energy was 44% (0.21 eV) too high, which misses our bar of 25%. In amorphous InGaZnO₄, HSE06's diffusivity (a geometric mean of eight cells) was off from four measured ones by a factor of 12 (from the logarithms' root mean square), within the bar of 30, being about 12 times too low at 100 °C and 19 times too high at 400. Its activation energy was 54% (0.44 eV) over the slope through those four, which misses the bar of 25%, and the other methods' were 46 to 68% over. The search was widened after the first comparison, in which HSE06 had a factor of 14 and 61%. The four are from one study, by way of a later paper's figure, of films rich in H whose ratio we took to be 1:1:1, and don't lie on one line: deuterium's slope up to 200 °C is 0.89 eV, and H's from 300 °C is 1.29. In crystalline ZnO, where we set no bar as measured slopes disagree, HSE06's diffusivity at 300 °C was about 85 times two measured ones, which traps may lower. Models of films' anneals and transistors' drift that were built on like calculations have missed their tests against measurements."], "members": [{"member": "Sn:Zn = 1:1, in cells of 155 atoms, cooled at 30 K/ps", "note": "Over 5 of 18 sites, with a standard error of about 0.65. In r²SCAN the defect would probably ionise first at 3 of them, and the hop is shallow at 2 of them, where a larger cell would probably lower its barrier.", "HSE06": 7.8, "DD-PBE0": 7.7, "HISS": 6.8, "HSE06, relaxed": 7.9}, {"member": "In:Sn:Zn = 1:1:1, in cells of 150 atoms, cooled at 30 K/ps", "note": "Over 5 of 18 sites, with a standard error of about 0.77. In r²SCAN the hop is shallow at 2 of them, where a larger cell would probably lower its barrier.", "HSE06": 8.8, "DD-PBE0": 8.7, "HISS": 8.2, "HSE06, relaxed": 8.7}, {"member": "In:Sn:Zn = 4:1:1, in cells of 150 atoms, cooled at 30 K/ps", "note": "Over 5 of 18 sites, with a standard error of about 0.96. In r²SCAN the defect would probably ionise first at 2 of them, and the hop is shallow at 4 of them, where a larger cell would probably lower its barrier.", "HSE06": 8.0, "DD-PBE0": 8.0, "HISS": 6.4, "HSE06, relaxed": 8.1}], "agreement": {"margin": 1.36, "all methods": {"on_each_member's_sign": {"agree": 3, "disagree": 0}, "on_each_pair's_order": {"agree": 0, "disagree": 0, "too_close_to_tell": 3}}, "DD-PBE0 against HSE06": {"on_each_member's_sign": {"agree": 3, "disagree": 0}, "on_each_pair's_order": {"agree": 0, "disagree": 0, "too_close_to_tell": 3}, "mean_difference": -0.0667, "mean_absolute_difference_as_percent_of_the_mean_size": 0.8, "mean_absolute_difference_in_changes_between_members_as_percent_of_their_mean_size": null}, "HISS against HSE06": {"on_each_member's_sign": {"agree": 3, "disagree": 0}, "on_each_pair's_order": {"agree": 0, "disagree": 0, "too_close_to_tell": 3}, "mean_difference": -1.07, "mean_absolute_difference_as_percent_of_the_mean_size": 13.0, "mean_absolute_difference_in_changes_between_members_as_percent_of_their_mean_size": null}, "HSE06, relaxed against HSE06": {"on_each_member's_sign": {"agree": 3, "disagree": 0}, "on_each_pair's_order": {"agree": 0, "disagree": 0, "too_close_to_tell": 3}, "mean_difference": 0.0333, "mean_absolute_difference_as_percent_of_the_mean_size": 1.2, "mean_absolute_difference_in_changes_between_members_as_percent_of_their_mean_size": null}}}, {"quantity": "the mean over sites of the barrier of the lowest hop found at charge −1 (H moves among the metals), in eV", "methods_and_checks": ["Plane-wave PAW DFT, in periodic amorphous cells of 52 to 72 metal atoms that a learned potential quenched and r²SCAN relaxed. r²SCAN found the structures, and the hybrids are single points there. DD-PBE0 has 1/ε∞ of exact exchange, and HISS is a double range-separated hybrid. \"HSE06, relaxed\" is no single point, but has each structure converged again in HSE06. At each charge DFT relaxed starting structures about the site, and for a full shell that stayed there a learned potential proposed more. The lowest form at the site was taken, which needn't be the lowest in the cell. Where hops were searched, it then settled, step by step, into any lower minimum that it reaches with its electrons kept, either over less than 0.2 eV or, if that minimum is no hop away, by a way no higher than its lowest hop. Values are for the settled form unless they say otherwise. H was searched throughout one sphere, of radius 3.5 Å about an O, so its forms lie at different places. At +1 it's a hydroxyl. At −1 it was searched as H⁻ on metal, and separately as a hydroxyl beside two electrons that metals trap within 4.2 Å of the H, and a level takes the lower of those in each method unless it says otherwise. That second search mostly began by drawing two metals together as the O between them made way, or by making room for a lone pair on any Sn, Sb or Ge. It had no learned potential, hops or settling, so how fast its form arises is unknown, and charge 0 wasn't started from it. A hop moves an O or H by over 1.5 Å to another site, or changes what an H is bonded to. It keeps any trapped electrons at every minimum and saddle on its way, and in r²SCAN has a barrier back of at least 0.15 eV. Its barrier is r²SCAN's highest saddle over the start, with no zero-point energy or correction for images. Where it has several, those within 0.1 eV of that one were tested too, and some lower ones, as where its prefactor is large. Its rate adds the waiting time over any of them that lengthens the wait by a quarter or more in some method. An untested one may still be the slowest. A rate is along that one way, and counts no time in any minimum but the start. A hop's end may fall further. A single hop may be undone, so these aren't the activation energies of diffusion. A hop is a site's lowest of its sort in r²SCAN, even where the defect would sooner ionise. A site has no value where none of that sort was converged, and may have none where its search suggests a lower one, so those that have one needn't be typical. Nor has it one in a method in which the hop is shallow, with a filled level at its start or a counted saddle over the conduction edge or within 0.3 eV of it. Two sites of a cell that give the same values, as where they lead to one form, count once. The methods share their sites, so they can agree on a difference that is only the sites' scatter, and the margin is only about one standard error of a difference. A random sample of defects was repeated, across some tens of amorphous oxides of In or Sn with various other cations. Against the RPA at the same structures, 227 barriers differed by 14% of their mean in r²SCAN, 8% in HSE06, 7% in DD-PBE0 and 18% in HISS (root mean squares). On average r²SCAN's were 7% lower, and HISS's 7% higher. The following tests are of the same methods in amorphous In–Ga–Zn oxides, and not in this film. Converged again in cells eight times as large, in r²SCAN at the lower cutoff, 61 barriers moved by 0.10 eV (root mean square; 12% of their mean), and most where the defect rearranges the film widely. Nine more had saddles whose filled level lay over r²SCAN's conduction edge or within 0.3 eV of it, and at least four of those ionised. Even with their electrons kept at the defect, the nine fell by 25% on average (17% in HSE06 at those structures), and two by over 75%. Nothing that this method gives for defects in this film has been checked against measurements. Against six measured amorphous oxides with Sn or Mg, HSE06's gaps were on average 31% too narrow, and HISS's and DD-PBE0's 12 and 15% off (root mean squares). What follows is of the same method in oxides of In, Ga and Zn alone. We found no measurement of single hops in a film, or of H⁻'s, so only H⁺'s long-range diffusion was tested. For H⁺ in crystalline In₂O₃, HSE06's diffusivity at 450 °C was 6 times the measured one, within our bar of 30 times, but its activation energy was 44% (0.21 eV) too high, which misses our bar of 25%. In amorphous InGaZnO₄, HSE06's diffusivity (a geometric mean of eight cells) was off from four measured ones by a factor of 12 (from the logarithms' root mean square), within the bar of 30, being about 12 times too low at 100 °C and 19 times too high at 400. Its activation energy was 54% (0.44 eV) over the slope through those four, which misses the bar of 25%, and the other methods' were 46 to 68% over. The search was widened after the first comparison, in which HSE06 had a factor of 14 and 61%. The four are from one study, by way of a later paper's figure, of films rich in H whose ratio we took to be 1:1:1, and don't lie on one line: deuterium's slope up to 200 °C is 0.89 eV, and H's from 300 °C is 1.29. In crystalline ZnO, where we set no bar as measured slopes disagree, HSE06's diffusivity at 300 °C was about 85 times two measured ones, which traps may lower. Models of films' anneals and transistors' drift that were built on like calculations have missed their tests against measurements."], "members": [{"member": "Sn:Zn = 1:1, in cells of 155 atoms, cooled at 30 K/ps", "note": "Over 14 of 18 sites, with a standard error of about 0.13. In r²SCAN the defect would probably ionise first at 5 of them.", "r²SCAN": 0.91, "HSE06": 0.96, "DD-PBE0": 0.97, "HISS": 1.08, "HSE06, relaxed": 0.96}, {"member": "In:Sn:Zn = 1:1:1, in cells of 150 atoms, cooled at 30 K/ps", "note": "Over 11 of 18 sites, with a standard error of about 0.10. In r²SCAN the defect would probably ionise first at 5 of them.", "r²SCAN": 0.86, "HSE06": 0.94, "DD-PBE0": 0.95, "HISS": 1.12, "HSE06, relaxed": 0.94}, {"member": "In:Sn:Zn = 4:1:1, in cells of 150 atoms, cooled at 30 K/ps", "note": "Over 14 of 18 sites, with a standard error of about 0.08. In r²SCAN the defect would probably ionise first at 5 of them, and the hop is shallow at 4 of them, where a larger cell would probably lower its barrier.", "HSE06": 0.75, "DD-PBE0": 0.76, "HISS": 0.84, "HSE06, relaxed": 0.75}, {"member": "In₂O₃, in cells of 150 atoms, cooled at 30 K/ps", "note": "Over 15 of 18 sites, with a standard error of about 0.08. In r²SCAN the defect would probably ionise first at 9 of them, and the hop is shallow at 9 of them, where a larger cell would probably lower its barrier.", "HSE06": 0.81, "DD-PBE0": 0.81, "HISS": 0.86, "HSE06, relaxed": 0.8}], "agreement": {"margin": 0.18, "all methods": {"on_each_member's_sign": {"agree": 4, "disagree": 0}, "on_each_pair's_order": {"agree": 2, "disagree": 0, "too_close_to_tell": 4}}, "DD-PBE0 against HSE06": {"on_each_member's_sign": {"agree": 4, "disagree": 0}, "on_each_pair's_order": {"agree": 2, "disagree": 0, "too_close_to_tell": 4}, "mean_difference": 0.0075, "mean_absolute_difference_as_percent_of_the_mean_size": 0.9, "mean_absolute_difference_in_changes_between_members_as_percent_of_their_mean_size": null}, "HISS against HSE06": {"on_each_member's_sign": {"agree": 4, "disagree": 0}, "on_each_pair's_order": {"agree": 2, "disagree": 0, "too_close_to_tell": 4}, "mean_difference": 0.11, "mean_absolute_difference_as_percent_of_the_mean_size": 12.7, "mean_absolute_difference_in_changes_between_members_as_percent_of_their_mean_size": null}, "HSE06, relaxed against HSE06": {"on_each_member's_sign": {"agree": 4, "disagree": 0}, "on_each_pair's_order": {"agree": 2, "disagree": 0, "too_close_to_tell": 4}, "mean_difference": -0.0025, "mean_absolute_difference_as_percent_of_the_mean_size": 0.3, "mean_absolute_difference_in_changes_between_members_as_percent_of_their_mean_size": null}, "r²SCAN against HSE06": {"on_each_member's_sign": {"agree": 2, "disagree": 0}, "on_each_pair's_order": {"agree": 0, "disagree": 0, "too_close_to_tell": 1}, "mean_difference": -0.065, "mean_absolute_difference_as_percent_of_the_mean_size": 6.8, "mean_absolute_difference_in_changes_between_members_as_percent_of_their_mean_size": null}}}, {"quantity": "the mean over sites of log10 of the rate per second of the lowest hop found at charge −1 (H moves among the metals), at 400 °C", "methods_and_checks": ["Plane-wave PAW DFT, in periodic amorphous cells of 52 to 72 metal atoms that a learned potential quenched and r²SCAN relaxed. r²SCAN found the structures, and the hybrids are single points there. DD-PBE0 has 1/ε∞ of exact exchange, and HISS is a double range-separated hybrid. \"HSE06, relaxed\" is no single point, but has each structure converged again in HSE06. At each charge DFT relaxed starting structures about the site, and for a full shell that stayed there a learned potential proposed more. The lowest form at the site was taken, which needn't be the lowest in the cell. Where hops were searched, it then settled, step by step, into any lower minimum that it reaches with its electrons kept, either over less than 0.2 eV or, if that minimum is no hop away, by a way no higher than its lowest hop. Values are for the settled form unless they say otherwise. H was searched throughout one sphere, of radius 3.5 Å about an O, so its forms lie at different places. At +1 it's a hydroxyl. At −1 it was searched as H⁻ on metal, and separately as a hydroxyl beside two electrons that metals trap within 4.2 Å of the H, and a level takes the lower of those in each method unless it says otherwise. That second search mostly began by drawing two metals together as the O between them made way, or by making room for a lone pair on any Sn, Sb or Ge. It had no learned potential, hops or settling, so how fast its form arises is unknown, and charge 0 wasn't started from it. A hop moves an O or H by over 1.5 Å to another site, or changes what an H is bonded to. It keeps any trapped electrons at every minimum and saddle on its way, and in r²SCAN has a barrier back of at least 0.15 eV. Its barrier is r²SCAN's highest saddle over the start, with no zero-point energy or correction for images. Where it has several, those within 0.1 eV of that one were tested too, and some lower ones, as where its prefactor is large. Its rate adds the waiting time over any of them that lengthens the wait by a quarter or more in some method. An untested one may still be the slowest. A rate is along that one way, and counts no time in any minimum but the start. A hop's end may fall further. A single hop may be undone, so these aren't the activation energies of diffusion. A hop is a site's lowest of its sort in r²SCAN, even where the defect would sooner ionise. A site has no value where none of that sort was converged, and may have none where its search suggests a lower one, so those that have one needn't be typical. Nor has it one in a method in which the hop is shallow, with a filled level at its start or a counted saddle over the conduction edge or within 0.3 eV of it. Rates are from harmonic transition-state theory with quantum modes and no thermal expansion, times Skodje and Truhlar's tunnelling factor for a parabolic barrier. A prefactor is one saddle's rate divided by exp(−barrier/kT), so it includes the zero-point energy, which the barrier leaves out. Every method's rate has r²SCAN's prefactor, in which any other mode within 15 cm⁻¹ of zero counts as 15. Two sites of a cell that give the same values, as where they lead to one form, count once. The methods share their sites, so they can agree on a difference that is only the sites' scatter, and the margin is only about one standard error of a difference. A random sample of defects was repeated, across some tens of amorphous oxides of In or Sn with various other cations. Against the RPA at the same structures, 227 barriers differed by 14% of their mean in r²SCAN, 8% in HSE06, 7% in DD-PBE0 and 18% in HISS (root mean squares). On average r²SCAN's were 7% lower, and HISS's 7% higher. The following tests are of the same methods in amorphous In–Ga–Zn oxides, and not in this film. Converged again in cells eight times as large, in r²SCAN at the lower cutoff, 61 barriers moved by 0.10 eV (root mean square; 12% of their mean), and most where the defect rearranges the film widely. Nine more had saddles whose filled level lay over r²SCAN's conduction edge or within 0.3 eV of it, and at least four of those ionised. Even with their electrons kept at the defect, the nine fell by 25% on average (17% in HSE06 at those structures), and two by over 75%. Nothing that this method gives for defects in this film has been checked against measurements. Against six measured amorphous oxides with Sn or Mg, HSE06's gaps were on average 31% too narrow, and HISS's and DD-PBE0's 12 and 15% off (root mean squares). What follows is of the same method in oxides of In, Ga and Zn alone. We found no measurement of single hops in a film, or of H⁻'s, so only H⁺'s long-range diffusion was tested. For H⁺ in crystalline In₂O₃, HSE06's diffusivity at 450 °C was 6 times the measured one, within our bar of 30 times, but its activation energy was 44% (0.21 eV) too high, which misses our bar of 25%. In amorphous InGaZnO₄, HSE06's diffusivity (a geometric mean of eight cells) was off from four measured ones by a factor of 12 (from the logarithms' root mean square), within the bar of 30, being about 12 times too low at 100 °C and 19 times too high at 400. Its activation energy was 54% (0.44 eV) over the slope through those four, which misses the bar of 25%, and the other methods' were 46 to 68% over. The search was widened after the first comparison, in which HSE06 had a factor of 14 and 61%. The four are from one study, by way of a later paper's figure, of films rich in H whose ratio we took to be 1:1:1, and don't lie on one line: deuterium's slope up to 200 °C is 0.89 eV, and H's from 300 °C is 1.29. In crystalline ZnO, where we set no bar as measured slopes disagree, HSE06's diffusivity at 300 °C was about 85 times two measured ones, which traps may lower. Models of films' anneals and transistors' drift that were built on like calculations have missed their tests against measurements."], "members": [{"member": "Sn:Zn = 1:1, in cells of 155 atoms, cooled at 30 K/ps", "note": "Over 14 of 18 sites, with a standard error of about 0.87. In r²SCAN the defect would probably ionise first at 5 of them.", "r²SCAN": 6.4, "HSE06": 6.0, "DD-PBE0": 5.9, "HISS": 5.2, "HSE06, relaxed": 6.1}, {"member": "In:Sn:Zn = 1:1:1, in cells of 150 atoms, cooled at 30 K/ps", "note": "Over 10 of 18 sites, with a standard error of about 0.73. In r²SCAN the defect would probably ionise first at 4 of them.", "r²SCAN": 7.5, "HSE06": 6.9, "DD-PBE0": 6.8, "HISS": 5.6, "HSE06, relaxed": 6.9}, {"member": "In:Sn:Zn = 4:1:1, in cells of 150 atoms, cooled at 30 K/ps", "note": "Over 14 of 18 sites, with a standard error of about 0.55. In r²SCAN the defect would probably ionise first at 5 of them, and the hop is shallow at 4 of them, where a larger cell would probably lower its barrier.", "HSE06": 7.8, "DD-PBE0": 7.8, "HISS": 7.2, "HSE06, relaxed": 7.8}, {"member": "In₂O₃, in cells of 150 atoms, cooled at 30 K/ps", "note": "Over 15 of 18 sites, with a standard error of about 0.58. In r²SCAN the defect would probably ionise first at 9 of them, and the hop is shallow at 9 of them, where a larger cell would probably lower its barrier.", "HSE06": 7.3, "DD-PBE0": 7.3, "HISS": 6.8, "HSE06, relaxed": 7.3}], "agreement": {"margin": 1.23, "all methods": {"on_each_member's_sign": {"agree": 4, "disagree": 0}, "on_each_pair's_order": {"agree": 1, "disagree": 0, "too_close_to_tell": 5}}, "DD-PBE0 against HSE06": {"on_each_member's_sign": {"agree": 4, "disagree": 0}, "on_each_pair's_order": {"agree": 2, "disagree": 0, "too_close_to_tell": 4}, "mean_difference": -0.05, "mean_absolute_difference_as_percent_of_the_mean_size": 0.7, "mean_absolute_difference_in_changes_between_members_as_percent_of_their_mean_size": null}, "HISS against HSE06": {"on_each_member's_sign": {"agree": 4, "disagree": 0}, "on_each_pair's_order": {"agree": 2, "disagree": 0, "too_close_to_tell": 4}, "mean_difference": -0.8, "mean_absolute_difference_as_percent_of_the_mean_size": 11.4, "mean_absolute_difference_in_changes_between_members_as_percent_of_their_mean_size": null}, "HSE06, relaxed against HSE06": {"on_each_member's_sign": {"agree": 4, "disagree": 0}, "on_each_pair's_order": {"agree": 1, "disagree": 0, "too_close_to_tell": 5}, "mean_difference": 0.025, "mean_absolute_difference_as_percent_of_the_mean_size": 0.4, "mean_absolute_difference_in_changes_between_members_as_percent_of_their_mean_size": null}, "r²SCAN against HSE06": {"on_each_member's_sign": {"agree": 2, "disagree": 0}, "on_each_pair's_order": {"agree": 0, "disagree": 0, "too_close_to_tell": 1}, "mean_difference": 0.5, "mean_absolute_difference_as_percent_of_the_mean_size": 7.8, "mean_absolute_difference_in_changes_between_members_as_percent_of_their_mean_size": null}}}]}